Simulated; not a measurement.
{"material": "Fe in Pt at 650 K", "family": "solutes at the grain boundaries of a chip's metals", "design": {"metal": "Pt", "solute": "Fe", "kelvin": 650}, "subject": "A solute's segregation to high-angle grain boundaries of a metal", "method": "The DFT code: r²SCAN with PAW at 420 eV and Gaussian smearing of 0.2 eV, extrapolated to none, with spin where the host is Ni, and a starting spin on solutes that may keep one. One solute lies in a cube of 108 atoms, or at one of three high-angle boundaries in a periodic bicrystal of 88 to 100. The learned potential PET-OMat (or PET-MAD, for O and F in Ni) picks up to four sites at each, and DFT relaxes them. The boundaries' widths, the harmonic vibrations and the thermal expansion come from such a potential. White and Coghlan's isotherm combines the sites. Each energy is corrected, from DFT's stress, for the strain that the cell would release if the grain could swell or the boundary widen. The boundary's stiffness is the potential's.", "check_against_measurements": {"summary": "Fourteen pairs, eleven in Cu or Ni and one each in Al, Pt and Nb, were compared with tracer diffusion, Auger spectra, microanalysis and boundary energies (among them Divinski and co-workers' on Ag, Bi, Ge and Ni in Cu), whose methods can differ by 0.3 eV, and by 0.9 for Fe in Cu. The change between two solutes, which was tested only in Cu and Ni, was 0.28 eV off, against 0.46 for predicting no change (in Cu alone, 0.27 against 0.34), with 17 of 18 large changes in the right direction, and our values were on average 0.2 eV too strong, and up to 0.5, or 0.7 for Co in Nb, a metal that isn't offered because one of our boundaries in it is unsound. The measured values were about 0.6 of ours, so the error grows with the strength, and none stronger than −1.1 eV was checked outside Fe. In Fe, which isn't offered, ten pairs did worse than predicting no change (0.55 against 0.35). Six more pairs, whose measurements are probably only bounds, came out 0.2 to 0.7 eV stronger than those, and nothing checks a solute in Ag, the deepest site or the added volume. The clean boundaries' energies, which the reports print, failed a check against hot metals (0.92 J/m² in Cu, against 0.63).", "properties": {"free energy of segregation to the boundaries": {"bar": "missed, with an error in a change of 0.28 eV on the fourteen pairs that we picked after seeing the measurements and before calculating, which is just at the bar and beats the 0.46 of predicting no change, and of 0.47 eV, with 12 of 18 large changes in the right direction, under the rules as first written, where predicting no change gives 0.39", "least_change_taken_as_resolved": "0.55 eV"}}, "failed": {"a clean boundary's energy": "an error in a change of 0.60 in the logarithm, against a bar of 0.30 and 0.50 for predicting no change"}}, "limits": "Three ordered boundaries stand for a polycrystal's. The sites fill independently, so solutes neither attract nor repel one another, beyond their own images 7 to 10 Å away. Whether the solute would dissolve or precipitate isn't tested. A site is set aside if the boundary rebuilds around it and stays so without the solute. In the small cell one grain can slide about 1 Å towards a solute. Such sites are kept, and their number is rough. A solute with no preference comes out near −0.05 eV, since the sites that are counted can make several monolayers. A solute with spin starts from one state in each cell, and no lower one is sought. In test cells of non-magnetic metals, of which only Cu's had a grain boundary, other starts lowered none by more than 0.13 eV, except Co in Au (0.7 eV).", "values": [{"property": "volume that one dissolved atom adds", "value": -2.257, "unit": "Å³"}, {"property": "free energy of segregation to the boundaries", "value": 0.077, "unit": "eV"}, {"property": "segregation energy at the deepest site that was calculated", "value": -0.118, "unit": "eV"}], "free_energy_of_segregation_eV_by_kelvin": {"400": 0.037, "500": 0.053, "600": 0.069, "700": 0.085, "800": 0.099, "900": 0.113}, "report": "Pt is fcc here, with a = 3.940 Å and a bulk modulus of 272 GPa.\nIn the grain, Fe (in place of one Pt, 12 neighbours at 2.74 Å and the next at 3.95, +3.6 µB) changes the volume by -2.26 Å³, or -15% of one Pt atom's. The learned potential PET-OMat relaxed that cell, and r²SCAN relaxed it further.\nThe energy to move one Fe from the grain to each site, without vibrations, so that a negative one attracts it. The learned potential PET-OMat picked and first relaxed these sites, and r²SCAN in the DFT code relaxed them further wherever its forces asked for that. A site's number names a place in that clean boundary, and is the same for every solute in this metal. Its count can take in other sites that are nearly alike.\n  Σ5(210) tilt, clean 0.95 J/m² at 0 K:\n    -0.06 eV, counted as 5.8 sites/nm² (in place of one Pt, 0.0 Å from site 2, 10 neighbours at 2.40–3.02 Å and the next at 3.74, +3.5 µB)\n    -0.03 eV, counted as 5.8 sites/nm² (in place of one Pt, 0.1 Å from site 1, 10 neighbours at 2.39–2.91 Å and the next at 3.73, +3.5 µB)\n    -0.01 eV, counted as 5.8 sites/nm² (in place of one Pt, 0.0 Å from site 8, 12 neighbours at 2.64–2.84 Å and the next at 3.91, +3.6 µB)\n    +0.37 eV, counted as 5.8 sites/nm² (interstitial, 10 neighbours at 2.43–2.98 Å and the next at 3.52, +3.4 µB)\n  Σ9(221) tilt, clean 0.64 J/m² at 0 K:\n    -0.05 eV, counted as 4.3 sites/nm² (in place of one Pt, 0.0 Å from site 8, with like sites only 2.78 Å apart, 12 neighbours at 2.65–2.82 Å and the next at 3.90, +3.6 µB)\n    +0.02 eV, counted as 4.3 sites/nm² (in place of one Pt, 0.0 Å from site 5, with like sites only 2.76 Å apart, 12 neighbours at 2.72–2.86 Å and the next at 3.83, +3.6 µB)\n    +0.22 eV, counted as 4.3 sites/nm² (in place of one Pt, 0.0 Å from site 10, with like sites only 2.77 Å apart, 12 neighbours at 2.69–2.80 Å and the next at 3.90, +3.6 µB)\n  Σ5(100) twist, clean 0.62 J/m² at 0 K:\n    -0.12 eV, counted as 2.6 sites/nm² (in place of one Pt, 0.0 Å from site 4, 12 neighbours at 2.71–2.73 Å and the next at 3.96, +3.6 µB)\n    -0.01 eV, counted as 20.6 sites/nm² (in place of one Pt, 0.1 Å from site 3, with like sites only 2.73 Å apart, 12 neighbours at 2.67–2.94 Å and the next at 3.90, +3.6 µB)\n    +0.27 eV, counted as 20.6 sites/nm² (in place of one Pt, 0.1 Å from site 1, with like sites only 2.56 Å apart, 10 neighbours at 2.47–2.82 Å and the next at 3.56, +3.5 µB)\nTo the three boundaries together, at 650 K and a quarter of a monolayer, the free energy of segregation is +0.08 eV. It would be -0.03 without the vibrations and thermal expansion, which are the learned potential's, on the structures that it relaxed.", "cells": [{"cell": "clean grain", "k_mesh": [6, 6, 6], "energy_eV": -1353972.806777636, "stress_GPa": [[-0.2623, 0.0, -0.0], [0.0, -0.2623, 0.0], [-0.0, 0.0, -0.2623]], "total_site_moment_bohr_magnetons": 0.0, "start_made_by": "the ideal lattice", "start_angstrom": {"symbols": ["Pt", "Pt", "Pt", "Pt", "Pt", "Pt", "Pt", "Pt", "Pt", "Pt", "Pt", "Pt", "Pt", "Pt", "Pt", "Pt", "Pt", "Pt", "Pt", "Pt", "Pt", "Pt", "Pt", "Pt", "Pt", "Pt", "Pt", "Pt", "Pt", "Pt", "Pt", "Pt", "Pt", "Pt", "Pt", "Pt", "Pt", "Pt", "Pt", "Pt", "Pt", "Pt", "Pt", "Pt", "Pt", "Pt", "Pt", "Pt", "Pt", "Pt", "Pt", "Pt", "Pt", "Pt", "Pt", "Pt", "Pt", "Pt", "Pt", "Pt", "Pt", "Pt", "Pt", "Pt", "Pt", "Pt", "Pt", "Pt", "Pt", "Pt", "Pt", "Pt", "Pt", "Pt", "Pt", "Pt", "Pt", "Pt", "Pt", "Pt", "Pt", "Pt", "Pt", "Pt", "Pt", "Pt", "Pt", "Pt", "Pt", "Pt", "Pt", "Pt", "Pt", "Pt", "Pt", "Pt", "Pt", "Pt", "Pt", "Pt", "Pt", "Pt", "Pt", "Pt", "Pt", "Pt", "Pt", "Pt"], "cell": [[11.8194, 0.0, 0.0], [0.0, 11.8194, 0.0], [0.0, 0.0, 11.8194]], "positions": [[0.0, 0.0, 0.0], [0.0, 1.9699, 1.9699], [1.9699, 0.0, 1.9699], [1.9699, 1.9699, 0.0], [0.0, 0.0, 3.9398], [0.0, 1.9699, 5.9097], [1.9699, 0.0, 5.9097], [1.9699, 1.9699, 3.9398], [0.0, 0.0, 7.8796], [0.0, 1.9699, 9.8495], [1.9699, 0.0, 9.8495], [1.9699, 1.9699, 7.8796], [0.0, 3.9398, 0.0], [0.0, 5.9097, 1.9699], [1.9699, 3.9398, 1.9699], [1.9699, 5.9097, 0.0], [0.0, 3.9398, 3.9398], [0.0, 5.9097, 5.9097], [1.9699, 3.9398, 5.9097], [1.9699, 5.9097, 3.9398], [0.0, 3.9398, 7.8796], [0.0, 5.9097, 9.8495], [1.9699, 3.9398, 9.8495], [1.9699, 5.9097, 7.8796], [0.0, 7.8796, 0.0], [0.0, 9.8495, 1.9699], [1.9699, 7.8796, 1.9699], [1.9699, 9.8495, 0.0], [0.0, 7.8796, 3.9398], [0.0, 9.8495, 5.9097], [1.9699, 7.8796, 5.9097], [1.9699, 9.8495, 3.9398], [0.0, 7.8796, 7.8796], [0.0, 9.8495, 9.8495], [1.9699, 7.8796, 9.8495], [1.9699, 9.8495, 7.8796], [3.9398, 0.0, 0.0], [3.9398, 1.9699, 1.9699], [5.9097, 0.0, 1.9699], [5.9097, 1.9699, 0.0], [3.9398, 0.0, 3.9398], [3.9398, 1.9699, 5.9097], [5.9097, 0.0, 5.9097], [5.9097, 1.9699, 3.9398], [3.9398, 0.0, 7.8796], [3.9398, 1.9699, 9.8495], [5.9097, 0.0, 9.8495], [5.9097, 1.9699, 7.8796], [3.9398, 3.9398, 0.0], [3.9398, 5.9097, 1.9699], [5.9097, 3.9398, 1.9699], [5.9097, 5.9097, 0.0], [3.9398, 3.9398, 3.9398], [3.9398, 5.9097, 5.9097], [5.9097, 3.9398, 5.9097], [5.9097, 5.9097, 3.9398], [3.9398, 3.9398, 7.8796], [3.9398, 5.9097, 9.8495], [5.9097, 3.9398, 9.8495], [5.9097, 5.9097, 7.8796], [3.9398, 7.8796, 0.0], [3.9398, 9.8495, 1.9699], [5.9097, 7.8796, 1.9699], [5.9097, 9.8495, 0.0], [3.9398, 7.8796, 3.9398], [3.9398, 9.8495, 5.9097], [5.9097, 7.8796, 5.9097], [5.9097, 9.8495, 3.9398], [3.9398, 7.8796, 7.8796], [3.9398, 9.8495, 9.8495], [5.9097, 7.8796, 9.8495], [5.9097, 9.8495, 7.8796], [7.8796, 0.0, 0.0], [7.8796, 1.9699, 1.9699], [9.8495, 0.0, 1.9699], [9.8495, 1.9699, 0.0], [7.8796, 0.0, 3.9398], [7.8796, 1.9699, 5.9097], [9.8495, 0.0, 5.9097], [9.8495, 1.9699, 3.9398], [7.8796, 0.0, 7.8796], [7.8796, 1.9699, 9.8495], [9.8495, 0.0, 9.8495], [9.8495, 1.9699, 7.8796], [7.8796, 3.9398, 0.0], [7.8796, 5.9097, 1.9699], [9.8495, 3.9398, 1.9699], [9.8495, 5.9097, 0.0], [7.8796, 3.9398, 3.9398], [7.8796, 5.9097, 5.9097], [9.8495, 3.9398, 5.9097], [9.8495, 5.9097, 3.9398], [7.8796, 3.9398, 7.8796], [7.8796, 5.9097, 9.8495], [9.8495, 3.9398, 9.8495], [9.8495, 5.9097, 7.8796], [7.8796, 7.8796, 0.0], [7.8796, 9.8495, 1.9699], [9.8495, 7.8796, 1.9699], [9.8495, 9.8495, 0.0], [7.8796, 7.8796, 3.9398], [7.8796, 9.8495, 5.9097], [9.8495, 7.8796, 5.9097], [9.8495, 9.8495, 3.9398], [7.8796, 7.8796, 7.8796], [7.8796, 9.8495, 9.8495], [9.8495, 7.8796, 9.8495], [9.8495, 9.8495, 7.8796]]}, "relaxed_by_dft_angstrom": {"symbols": ["Pt", "Pt", "Pt", "Pt", "Pt", "Pt", "Pt", "Pt", "Pt", "Pt", "Pt", "Pt", "Pt", "Pt", "Pt", "Pt", "Pt", "Pt", "Pt", "Pt", "Pt", "Pt", "Pt", "Pt", "Pt", "Pt", "Pt", "Pt", "Pt", "Pt", "Pt", "Pt", "Pt", "Pt", "Pt", "Pt", "Pt", "Pt", "Pt", "Pt", "Pt", "Pt", "Pt", "Pt", "Pt", "Pt", "Pt", "Pt", "Pt", "Pt", "Pt", "Pt", "Pt", "Pt", "Pt", "Pt", "Pt", "Pt", "Pt", "Pt", "Pt", "Pt", "Pt", "Pt", "Pt", "Pt", "Pt", "Pt", "Pt", "Pt", "Pt", "Pt", "Pt", "Pt", "Pt", "Pt", "Pt", "Pt", "Pt", "Pt", "Pt", "Pt", "Pt", "Pt", "Pt", "Pt", "Pt", "Pt", "Pt", "Pt", "Pt", "Pt", "Pt", "Pt", "Pt", "Pt", "Pt", "Pt", "Pt", "Pt", "Pt", "Pt", "Pt", "Pt", "Pt", "Pt", "Pt", "Pt"], "cell": [[11.8194, 0.0, 0.0], [0.0, 11.8194, 0.0], [0.0, 0.0, 11.8194]], "positions": [[-0.0, -0.0, -0.0], [-0.0, 1.9699, 1.9699], [1.9699, -0.0, 1.9699], [1.9699, 1.9699, -0.0], [-0.0, -0.0, 3.9398], [-0.0, 1.9699, 5.9097], [1.9699, -0.0, 5.9097], [1.9699, 1.9699, 3.9398], [-0.0, -0.0, 7.8796], [-0.0, 1.9699, 9.8495], [1.9699, -0.0, 9.8495], [1.9699, 1.9699, 7.8796], [-0.0, 3.9398, -0.0], [-0.0, 5.9097, 1.9699], [1.9699, 3.9398, 1.9699], [1.9699, 5.9097, -0.0], [-0.0, 3.9398, 3.9398], [-0.0, 5.9097, 5.9097], [1.9699, 3.9398, 5.9097], [1.9699, 5.9097, 3.9398], [-0.0, 3.9398, 7.8796], [-0.0, 5.9097, 9.8495], [1.9699, 3.9398, 9.8495], [1.9699, 5.9097, 7.8796], [-0.0, 7.8796, -0.0], [-0.0, 9.8495, 1.9699], [1.9699, 7.8796, 1.9699], [1.9699, 9.8495, -0.0], [-0.0, 7.8796, 3.9398], [-0.0, 9.8495, 5.9097], [1.9699, 7.8796, 5.9097], [1.9699, 9.8495, 3.9398], [-0.0, 7.8796, 7.8796], [-0.0, 9.8495, 9.8495], [1.9699, 7.8796, 9.8495], [1.9699, 9.8495, 7.8796], [3.9398, -0.0, -0.0], [3.9398, 1.9699, 1.9699], [5.9097, -0.0, 1.9699], [5.9097, 1.9699, -0.0], [3.9398, -0.0, 3.9398], [3.9398, 1.9699, 5.9097], [5.9097, -0.0, 5.9097], [5.9097, 1.9699, 3.9398], [3.9398, -0.0, 7.8796], [3.9398, 1.9699, 9.8495], [5.9097, -0.0, 9.8495], [5.9097, 1.9699, 7.8796], [3.9398, 3.9398, -0.0], [3.9398, 5.9097, 1.9699], [5.9097, 3.9398, 1.9699], [5.9097, 5.9097, -0.0], [3.9398, 3.9398, 3.9398], [3.9398, 5.9097, 5.9097], [5.9097, 3.9398, 5.9097], [5.9097, 5.9097, 3.9398], [3.9398, 3.9398, 7.8796], [3.9398, 5.9097, 9.8495], [5.9097, 3.9398, 9.8495], [5.9097, 5.9097, 7.8796], [3.9398, 7.8796, -0.0], [3.9398, 9.8495, 1.9699], [5.9097, 7.8796, 1.9699], [5.9097, 9.8495, -0.0], [3.9398, 7.8796, 3.9398], [3.9398, 9.8495, 5.9097], [5.9097, 7.8796, 5.9097], [5.9097, 9.8495, 3.9398], [3.9398, 7.8796, 7.8796], [3.9398, 9.8495, 9.8495], [5.9097, 7.8796, 9.8495], [5.9097, 9.8495, 7.8796], [7.8796, -0.0, -0.0], [7.8796, 1.9699, 1.9699], [9.8495, -0.0, 1.9699], [9.8495, 1.9699, -0.0], [7.8796, -0.0, 3.9398], [7.8796, 1.9699, 5.9097], [9.8495, -0.0, 5.9097], [9.8495, 1.9699, 3.9398], [7.8796, -0.0, 7.8796], [7.8796, 1.9699, 9.8495], [9.8495, -0.0, 9.8495], [9.8495, 1.9699, 7.8796], [7.8796, 3.9398, -0.0], [7.8796, 5.9097, 1.9699], [9.8495, 3.9398, 1.9699], [9.8495, 5.9097, -0.0], [7.8796, 3.9398, 3.9398], [7.8796, 5.9097, 5.9097], [9.8495, 3.9398, 5.9097], [9.8495, 5.9097, 3.9398], [7.8796, 3.9398, 7.8796], [7.8796, 5.9097, 9.8495], [9.8495, 3.9398, 9.8495], [9.8495, 5.9097, 7.8796], [7.8796, 7.8796, -0.0], [7.8796, 9.8495, 1.9699], [9.8495, 7.8796, 1.9699], [9.8495, 9.8495, -0.0], [7.8796, 7.8796, 3.9398], [7.8796, 9.8495, 5.9097], [9.8495, 7.8796, 5.9097], [9.8495, 9.8495, 3.9398], [7.8796, 7.8796, 7.8796], [7.8796, 9.8495, 9.8495], [9.8495, 7.8796, 9.8495], [9.8495, 9.8495, 7.8796]]}}, {"cell": "grain with one Fe", "site": "in place of one Pt, 12 neighbours at 2.74 Å and the next at 3.95, +3.6 µB", "energy_from_the_grain_eV": 0.0, "dft_version": "0.2.0", "k_mesh": [6, 6, 6], "energy_eV": -1345923.2452257138, "stress_GPa": [[0.109, -0.0, -0.0], [-0.0, 0.109, -0.0], [-0.0, -0.0, 0.109]], "total_site_moment_bohr_magnetons": 11.33, "start_made_by": "relaxation in the learned potential PET-OMat", "start_angstrom": {"symbols": ["Fe", "Pt", "Pt", "Pt", "Pt", "Pt", "Pt", "Pt", "Pt", "Pt", "Pt", "Pt", "Pt", "Pt", "Pt", "Pt", "Pt", "Pt", "Pt", "Pt", "Pt", "Pt", "Pt", "Pt", "Pt", "Pt", "Pt", "Pt", "Pt", "Pt", "Pt", "Pt", "Pt", "Pt", "Pt", "Pt", "Pt", "Pt", "Pt", "Pt", "Pt", "Pt", "Pt", "Pt", "Pt", "Pt", "Pt", "Pt", "Pt", "Pt", "Pt", "Pt", "Pt", "Pt", "Pt", "Pt", "Pt", "Pt", "Pt", "Pt", "Pt", "Pt", "Pt", "Pt", "Pt", "Pt", "Pt", "Pt", "Pt", "Pt", "Pt", "Pt", "Pt", "Pt", "Pt", "Pt", "Pt", "Pt", "Pt", "Pt", "Pt", "Pt", "Pt", "Pt", "Pt", "Pt", "Pt", "Pt", "Pt", "Pt", "Pt", "Pt", "Pt", "Pt", "Pt", "Pt", "Pt", "Pt", "Pt", "Pt", "Pt", "Pt", "Pt", "Pt", "Pt", "Pt", "Pt", "Pt"], "cell": [[11.8194, 0.0, 0.0], [0.0, 11.8194, 0.0], [0.0, 0.0, 11.8194]], "positions": [[0.001142, 0.002503, 0.005775], [0.001142, 1.935974, 1.939245], [1.934612, 0.002503, 1.939245], [1.934612, 1.935974, 0.005775], [0.001142, 0.002503, 3.951283], [0.001142, 1.975726, 5.915475], [1.974365, 0.002503, 5.915475], [1.961572, 1.962934, 3.931858], [0.001142, 0.002503, 7.879667], [0.001142, 1.935974, 9.891705], [1.934612, 0.002503, 9.891705], [1.961572, 1.962934, 7.899092], [0.001142, 3.948011, 0.005775], [0.001142, 5.912203, 1.978998], [1.961572, 3.928586, 1.966206], [1.974365, 5.912203, 0.005775], [0.001142, 3.941551, 3.944823], [0.001142, 5.912203, 5.915475], [1.970948, 3.938588, 5.915475], [1.970948, 5.912203, 3.94186], [0.001142, 3.941551, 7.886127], [0.001142, 5.912203, 9.851952], [1.961572, 3.928586, 9.864745], [1.970948, 5.912203, 7.88909], [0.001142, 7.876395, 0.005775], [0.001142, 9.888433, 1.939245], [1.961572, 7.895821, 1.966206], [1.934612, 9.888433, 0.005775], [0.001142, 7.882855, 3.944823], [0.001142, 9.84868, 5.915475], [1.970948, 7.885818, 5.915475], [1.961572, 9.861473, 3.931858], [0.001142, 7.882855, 7.886127], [0.001142, 9.888433, 9.891705], [1.961572, 7.895821, 9.864745], [1.961572, 9.861473, 7.899092], [3.94665, 0.002503, 0.005775], [3.927224, 1.962934, 1.966206], [5.910842, 0.002503, 1.978998], [5.910842, 1.975726, 0.005775], [3.94019, 0.002503, 3.944823], [3.937227, 1.97231, 5.915475], [5.910842, 0.002503, 5.915475], [5.910842, 1.97231, 3.94186], [3.94019, 0.002503, 7.886127], [3.927224, 1.962934, 9.864745], [5.910842, 0.002503, 9.851952], [5.910842, 1.97231, 7.88909], [3.94019, 3.941551, 0.005775], [3.937227, 5.912203, 1.975582], [5.910842, 3.938588, 1.975582], [5.910842, 5.912203, 0.005775], [3.935266, 3.936628, 3.9399], [3.939342, 5.912203, 5.915475], [5.910842, 3.940704, 5.915475], [5.910842, 5.912203, 3.943975], [3.935266, 3.936628, 7.89105], [3.937227, 5.912203, 9.855369], [5.910842, 3.938588, 9.855369], [5.910842, 5.912203, 7.886975], [3.94019, 7.882855, 0.005775], [3.927224, 9.861473, 1.966206], [5.910842, 7.885818, 1.975582], [5.910842, 9.84868, 0.005775], [3.935266, 7.887779, 3.9399], [3.937227, 9.852097, 5.915475], [5.910842, 7.883703, 5.915475], [5.910842, 9.852097, 3.94186], [3.935266, 7.887779, 7.89105], [3.927224, 9.861473, 9.864745], [5.910842, 7.885818, 9.855369], [5.910842, 9.852097, 7.88909], [7.875033, 0.002503, 0.005775], [7.894459, 1.962934, 1.966206], [9.887071, 0.002503, 1.939245], [9.887071, 1.935974, 0.005775], [7.881494, 0.002503, 3.944823], [7.884456, 1.97231, 5.915475], [9.847318, 0.002503, 5.915475], [9.860111, 1.962934, 3.931858], [7.881494, 0.002503, 7.886127], [7.894459, 1.962934, 9.864745], [9.887071, 0.002503, 9.891705], [9.860111, 1.962934, 7.899092], [7.881494, 3.941551, 0.005775], [7.884456, 5.912203, 1.975582], [9.860111, 3.928586, 1.966206], [9.847318, 5.912203, 0.005775], [7.886417, 3.936628, 3.9399], [7.882341, 5.912203, 5.915475], [9.850735, 3.938588, 5.915475], [9.850735, 5.912203, 3.94186], [7.886417, 3.936628, 7.89105], [7.884456, 5.912203, 9.855369], [9.860111, 3.928586, 9.864745], [9.850735, 5.912203, 7.88909], [7.881494, 7.882855, 0.005775], [7.894459, 9.861473, 1.966206], [9.860111, 7.895821, 1.966206], [9.887071, 9.888433, 0.005775], [7.886417, 7.887779, 3.9399], [7.884456, 9.852097, 5.915475], [9.850735, 7.885818, 5.915475], [9.860111, 9.861473, 3.931858], [7.886417, 7.887779, 7.89105], [7.894459, 9.861473, 9.864745], [9.860111, 7.895821, 9.864745], [9.860111, 9.861473, 7.899092]]}, "relaxed_by_dft_angstrom": {"symbols": ["Fe", "Pt", "Pt", "Pt", "Pt", "Pt", "Pt", "Pt", "Pt", "Pt", "Pt", "Pt", "Pt", "Pt", "Pt", "Pt", "Pt", "Pt", "Pt", "Pt", "Pt", "Pt", "Pt", "Pt", "Pt", "Pt", "Pt", "Pt", "Pt", "Pt", "Pt", "Pt", "Pt", "Pt", "Pt", "Pt", "Pt", "Pt", "Pt", "Pt", "Pt", "Pt", "Pt", "Pt", "Pt", "Pt", "Pt", "Pt", "Pt", "Pt", "Pt", "Pt", "Pt", "Pt", "Pt", "Pt", "Pt", "Pt", "Pt", "Pt", "Pt", "Pt", "Pt", "Pt", "Pt", "Pt", "Pt", "Pt", "Pt", "Pt", "Pt", "Pt", "Pt", "Pt", "Pt", "Pt", "Pt", "Pt", "Pt", "Pt", "Pt", "Pt", "Pt", "Pt", "Pt", "Pt", "Pt", "Pt", "Pt", "Pt", "Pt", "Pt", "Pt", "Pt", "Pt", "Pt", "Pt", "Pt", "Pt", "Pt", "Pt", "Pt", "Pt", "Pt", "Pt", "Pt", "Pt", "Pt"], "cell": [[11.8194, 0.0, 0.0], [0.0, 11.8194, 0.0], [0.0, 0.0, 11.8194]], "positions": [[0.001142, 0.002503, 0.005775], [0.001142, 1.941243, 1.944515], [1.939881, 0.002503, 1.944515], [1.939881, 1.941243, 0.005775], [0.001142, 0.002503, 3.955352], [0.001142, 1.977552, 5.915475], [1.976191, 0.002503, 5.915475], [1.96171, 1.963071, 3.93318], [0.001142, 0.002503, 7.875598], [0.001142, 1.941243, 9.886436], [1.939881, 0.002503, 9.886436], [1.96171, 1.963071, 7.89777], [0.001142, 3.95208, 0.005775], [0.001142, 5.912203, 1.980824], [1.96171, 3.929908, 1.966343], [1.976191, 5.912203, 0.005775], [0.001142, 3.947284, 3.950556], [0.001142, 5.912203, 5.915475], [1.973235, 3.938831, 5.915475], [1.973235, 5.912203, 3.942103], [0.001142, 3.947284, 7.880394], [0.001142, 5.912203, 9.850126], [1.96171, 3.929908, 9.864607], [1.973235, 5.912203, 7.888847], [0.001142, 7.872326, 0.005775], [0.001142, 9.883164, 1.944515], [1.96171, 7.894498, 1.966343], [1.939881, 9.883164, 0.005775], [0.001142, 7.877122, 3.950556], [0.001142, 9.846854, 5.915475], [1.973235, 7.885576, 5.915475], [1.96171, 9.861335, 3.93318], [0.001142, 7.877122, 7.880394], [0.001142, 9.883164, 9.886436], [1.96171, 7.894498, 9.864607], [1.96171, 9.861335, 7.89777], [3.950719, 0.002503, 0.005775], [3.928547, 1.963071, 1.966343], [5.910842, 0.002503, 1.980824], [5.910842, 1.977552, 0.005775], [3.945922, 0.002503, 3.950556], [3.937469, 1.974596, 5.915475], [5.910842, 0.002503, 5.915475], [5.910842, 1.974596, 3.942103], [3.945922, 0.002503, 7.880394], [3.928547, 1.963071, 9.864607], [5.910842, 0.002503, 9.850126], [5.910842, 1.974596, 7.888847], [3.945922, 3.947284, 0.005775], [3.937469, 5.912203, 1.977868], [5.910842, 3.938831, 1.977868], [5.910842, 5.912203, 0.005775], [3.934079, 3.935441, 3.938713], [3.940028, 5.912203, 5.915475], [5.910842, 3.94139, 5.915475], [5.910842, 5.912203, 3.944661], [3.934079, 3.935441, 7.892238], [3.937469, 5.912203, 9.853082], [5.910842, 3.938831, 9.853082], [5.910842, 5.912203, 7.886289], [3.945922, 7.877122, 0.005775], [3.928547, 9.861335, 1.966343], [5.910842, 7.885576, 1.977868], [5.910842, 9.846854, 0.005775], [3.934079, 7.888966, 3.938713], [3.937469, 9.84981, 5.915475], [5.910842, 7.883017, 5.915475], [5.910842, 9.84981, 3.942103], [3.934079, 7.888966, 7.892238], [3.928547, 9.861335, 9.864607], [5.910842, 7.885576, 9.853082], [5.910842, 9.84981, 7.888847], [7.870965, 0.002503, 0.005775], [7.893137, 1.963071, 1.966343], [9.881802, 0.002503, 1.944515], [9.881802, 1.941243, 0.005775], [7.875761, 0.002503, 3.950556], [7.884214, 1.974596, 5.915475], [9.845493, 0.002503, 5.915475], [9.859974, 1.963071, 3.93318], [7.875761, 0.002503, 7.880394], [7.893137, 1.963071, 9.864607], [9.881802, 0.002503, 9.886436], [9.859974, 1.963071, 7.89777], [7.875761, 3.947284, 0.005775], [7.884214, 5.912203, 1.977868], [9.859974, 3.929908, 1.966343], [9.845493, 5.912203, 0.005775], [7.887604, 3.935441, 3.938713], [7.881655, 5.912203, 5.915475], [9.848449, 3.938831, 5.915475], [9.848449, 5.912203, 3.942103], [7.887604, 3.935441, 7.892238], [7.884214, 5.912203, 9.853082], [9.859974, 3.929908, 9.864607], [9.848449, 5.912203, 7.888847], [7.875761, 7.877122, 0.005775], [7.893137, 9.861335, 1.966343], [9.859974, 7.894498, 1.966343], [9.881802, 9.883164, 0.005775], [7.887604, 7.888966, 3.938713], [7.884214, 9.84981, 5.915475], [9.848449, 7.885576, 5.915475], [9.859974, 9.861335, 3.93318], [7.887604, 7.888966, 7.892238], [7.893137, 9.861335, 9.864607], [9.859974, 7.894498, 9.864607], [9.859974, 9.861335, 7.89777]]}}, {"cell": "clean Σ5(210) tilt boundary", "k_mesh": [4, 4, 2], "energy_eV": -1103228.8338448205, "stress_GPa": [[5.284, 0.005, -0.0001], [0.005, 3.7323, -0.0756], [-0.0001, -0.0756, -1.5503]], "total_site_moment_bohr_magnetons": 0.0, "start_made_by": "relaxation in the learned potential PET-OMat", "start_angstrom": {"symbols": ["Pt", "Pt", "Pt", "Pt", "Pt", "Pt", "Pt", "Pt", "Pt", "Pt", "Pt", "Pt", "Pt", "Pt", "Pt", "Pt", "Pt", "Pt", "Pt", "Pt", "Pt", "Pt", "Pt", "Pt", "Pt", "Pt", "Pt", "Pt", "Pt", "Pt", "Pt", "Pt", "Pt", "Pt", "Pt", "Pt", "Pt", "Pt", "Pt", "Pt", "Pt", "Pt", "Pt", "Pt", "Pt", "Pt", "Pt", "Pt", "Pt", "Pt", "Pt", "Pt", "Pt", "Pt", "Pt", "Pt", "Pt", "Pt", "Pt", "Pt", "Pt", "Pt", "Pt", "Pt", "Pt", "Pt", "Pt", "Pt", "Pt", "Pt", "Pt", "Pt", "Pt", "Pt", "Pt", "Pt", "Pt", "Pt", "Pt", "Pt", "Pt", "Pt", "Pt", "Pt", "Pt", "Pt", "Pt", "Pt"], "cell": [[7.8796, 0.0, 0.0], [0.0, 8.809661, 0.0], [1.9699, 1.321449, 20.163874]], "positions": [[4.420425, 8.940608, 15.567156], [6.389138, 1.971275, 16.802819], [4.419363, 3.713237, 17.410833], [4.419332, 9.838997, 18.395701], [6.389177, 2.865525, 19.31274], [0.479443, 7.724606, 0.01131], [2.449308, 0.690646, 0.873755], [4.419154, 2.526835, 1.790793], [4.419123, 8.652595, 2.775661], [2.449347, 1.584896, 3.383676], [2.44816, 7.830054, 4.619339], [2.450258, 1.742711, 14.331318], [4.420389, 3.486267, 13.748027], [2.449947, 5.22453, 12.743186], [2.449637, 2.652631, 11.829232], [4.419395, 4.417099, 10.988842], [8.359043, 1.778086, 10.093247], [2.449191, 3.543902, 9.197652], [4.418948, 5.308371, 8.357262], [4.418639, 2.736472, 7.443308], [2.448196, 4.474734, 6.438467], [2.448428, 1.81346, 5.855177], [6.390325, 4.535777, 15.567156], [8.359038, 6.376106, 16.802819], [6.389263, 8.118067, 17.410833], [6.389232, 5.434167, 18.395701], [8.359077, 7.270356, 19.31274], [2.449343, 3.319776, 0.01131], [4.419208, 5.095476, 0.873755], [6.389054, 6.931665, 1.790793], [6.389023, 4.247765, 2.775661], [4.419247, 5.989726, 3.383676], [4.41806, 3.425224, 4.619339], [4.420158, 6.147541, 14.331318], [6.390289, 7.891098, 13.748027], [4.419847, 9.62936, 12.743186], [4.419537, 7.057461, 11.829232], [6.389295, 8.82193, 10.988842], [2.449343, 6.182916, 10.093247], [4.419091, 7.948732, 9.197652], [6.388848, 0.90354, 8.357262], [6.388539, 7.141302, 7.443308], [4.418096, 8.879565, 6.438467], [4.418328, 6.21829, 5.855177], [8.360225, 8.940608, 15.567156], [2.449338, 1.971275, 16.802819], [8.359163, 3.713237, 17.410833], [8.359132, 9.838997, 18.395701], [2.449377, 2.865525, 19.31274], [4.419243, 7.724606, 0.01131], [6.389108, 0.690646, 0.873755], [0.479354, 2.526835, 1.790793], [0.479323, 8.652595, 2.775661], [6.389147, 1.584896, 3.383676], [6.38796, 7.830054, 4.619339], [6.390058, 1.742711, 14.331318], [8.360189, 3.486267, 13.748027], [6.389747, 5.22453, 12.743186], [6.389437, 2.652631, 11.829232], [8.359195, 4.417099, 10.988842], [4.419243, 1.778086, 10.093247], [6.388991, 3.543902, 9.197652], [8.358748, 5.308371, 8.357262], [8.358439, 2.736472, 7.443308], [6.387996, 4.474734, 6.438467], [6.388228, 1.81346, 5.855177], [2.450525, 4.535777, 15.567156], [4.419238, 6.376106, 16.802819], [2.449463, 8.118067, 17.410833], [2.449432, 5.434167, 18.395701], [4.419277, 7.270356, 19.31274], [6.389143, 3.319776, 0.01131], [0.479408, 5.095476, 0.873755], [2.449254, 6.931665, 1.790793], [2.449223, 4.247765, 2.775661], [0.479447, 5.989726, 3.383676], [0.47826, 3.425224, 4.619339], [8.359958, 6.147541, 14.331318], [2.450489, 7.891098, 13.748027], [8.359647, 9.62936, 12.743186], [8.359337, 7.057461, 11.829232], [2.449495, 8.82193, 10.988842], [6.389143, 6.182916, 10.093247], [8.358891, 7.948732, 9.197652], [2.449048, 0.90354, 8.357262], [2.448739, 7.141302, 7.443308], [8.357896, 8.879565, 6.438467], [8.358128, 6.21829, 5.855177]]}, "relaxed_by_dft_angstrom": {"symbols": ["Pt", "Pt", "Pt", "Pt", "Pt", "Pt", "Pt", "Pt", "Pt", "Pt", "Pt", "Pt", "Pt", "Pt", "Pt", "Pt", "Pt", "Pt", "Pt", "Pt", "Pt", "Pt", "Pt", "Pt", "Pt", "Pt", "Pt", "Pt", "Pt", "Pt", "Pt", "Pt", "Pt", "Pt", "Pt", "Pt", "Pt", "Pt", "Pt", "Pt", "Pt", "Pt", "Pt", "Pt", "Pt", "Pt", "Pt", "Pt", "Pt", "Pt", "Pt", "Pt", "Pt", "Pt", "Pt", "Pt", "Pt", "Pt", "Pt", "Pt", "Pt", "Pt", "Pt", "Pt", "Pt", "Pt", "Pt", "Pt", "Pt", "Pt", "Pt", "Pt", "Pt", "Pt", "Pt", "Pt", "Pt", "Pt", "Pt", "Pt", "Pt", "Pt", "Pt", "Pt", "Pt", "Pt", "Pt", "Pt"], "cell": [[7.8796, 0.0, 0.0], [0.0, 8.809661, 0.0], [1.9699, 1.321449, 20.163874]], "positions": [[4.418885, 8.900562, 15.565268], [6.38922, 1.964491, 16.80086], [4.419169, 3.714616, 17.413106], [4.419176, 9.846449, 18.402788], [6.389084, 2.867283, 19.309547], [0.479443, 7.724607, 0.01131], [2.449401, 0.688888, 0.876948], [4.41931, 2.519383, 1.783707], [4.419316, 8.651215, 2.773388], [2.449265, 1.59168, 3.385634], [2.449701, 7.8701, 4.621226], [2.449333, 1.714236, 14.336395], [4.419274, 3.464528, 13.737968], [2.449259, 5.21137, 12.732208], [2.449268, 2.638514, 11.83629], [4.41917, 4.408812, 10.97956], [8.359043, 1.778085, 10.093247], [2.449416, 3.552189, 9.206934], [4.419317, 5.322488, 8.350204], [4.419327, 2.749631, 7.454286], [2.449311, 4.496473, 6.448527], [2.449353, 1.841935, 5.8501], [6.388785, 4.495732, 15.565268], [8.35912, 6.369321, 16.80086], [6.389069, 8.119447, 17.413106], [6.389076, 5.441619, 18.402788], [8.358984, 7.272113, 19.309547], [2.449343, 3.319776, 0.01131], [4.419301, 5.093718, 0.876948], [6.38921, 6.924213, 1.783707], [6.389216, 4.246385, 2.773388], [4.419165, 5.99651, 3.385634], [4.419601, 3.465269, 4.621226], [4.419233, 6.119067, 14.336395], [6.389174, 7.869359, 13.737968], [4.419159, 9.616201, 12.732208], [4.419168, 7.043344, 11.83629], [6.38907, 8.813643, 10.97956], [2.449343, 6.182916, 10.093247], [4.419316, 7.95702, 9.206934], [6.389217, 0.917657, 8.350204], [6.389227, 7.154462, 7.454286], [4.419211, 8.901304, 6.448527], [4.419253, 6.246765, 5.8501], [8.358685, 8.900562, 15.565268], [2.44942, 1.964491, 16.80086], [8.358969, 3.714616, 17.413106], [8.358976, 9.846449, 18.402788], [2.449284, 2.867283, 19.309547], [4.419243, 7.724607, 0.01131], [6.389201, 0.688888, 0.876948], [0.47951, 2.519383, 1.783707], [0.479516, 8.651215, 2.773388], [6.389065, 1.59168, 3.385634], [6.389501, 7.8701, 4.621226], [6.389133, 1.714236, 14.336395], [8.359074, 3.464528, 13.737968], [6.389059, 5.21137, 12.732208], [6.389068, 2.638514, 11.83629], [8.35897, 4.408812, 10.97956], [4.419243, 1.778085, 10.093247], [6.389216, 3.552189, 9.206934], [8.359117, 5.322488, 8.350204], [8.359127, 2.749631, 7.454286], [6.389111, 4.496473, 6.448527], [6.389153, 1.841935, 5.8501], [2.448985, 4.495732, 15.565268], [4.41932, 6.369321, 16.80086], [2.449269, 8.119447, 17.413106], [2.449276, 5.441619, 18.402788], [4.419184, 7.272113, 19.309547], [6.389143, 3.319776, 0.01131], [0.479501, 5.093718, 0.876948], [2.44941, 6.924213, 1.783707], [2.449416, 4.246385, 2.773388], [0.479365, 5.99651, 3.385634], [0.479801, 3.465269, 4.621226], [8.359033, 6.119067, 14.336395], [2.449374, 7.869359, 13.737968], [8.358959, 9.616201, 12.732208], [8.358968, 7.043344, 11.83629], [2.44927, 8.813643, 10.97956], [6.389143, 6.182916, 10.093247], [8.359116, 7.95702, 9.206934], [2.449417, 0.917657, 8.350204], [2.449427, 7.154462, 7.454286], [8.359011, 8.901304, 6.448527], [8.359053, 6.246765, 5.8501]]}}, {"cell": "Σ5(210) tilt boundary with one Fe", "site": "in place of one Pt, 0.0 Å from site 2, 10 neighbours at 2.40–3.02 Å and the next at 3.74, +3.5 µB", "energy_from_the_grain_eV": -0.056, "dft_version": "0.2.0", "k_mesh": [4, 4, 2], "energy_eV": -1095179.3227999737, "stress_GPa": [[5.5015, 0.0018, 0.0019], [0.0018, 4.3064, -0.0495], [0.0019, -0.0495, -0.8114]], "total_site_moment_bohr_magnetons": 6.63, "start_made_by": "relaxation in the learned potential PET-OMat", "start_angstrom": {"symbols": ["Pt", "Pt", "Pt", "Pt", "Pt", "Pt", "Pt", "Pt", "Pt", "Pt", "Pt", "Pt", "Pt", "Pt", "Pt", "Pt", "Pt", "Pt", "Pt", "Pt", "Pt", "Pt", "Pt", "Pt", "Pt", "Pt", "Pt", "Pt", "Pt", "Pt", "Pt", "Pt", "Pt", "Pt", "Pt", "Pt", "Pt", "Pt", "Pt", "Pt", "Pt", "Pt", "Pt", "Pt", "Pt", "Pt", "Pt", "Pt", "Pt", "Pt", "Pt", "Pt", "Pt", "Pt", "Pt", "Pt", "Pt", "Pt", "Pt", "Pt", "Pt", "Pt", "Pt", "Pt", "Pt", "Pt", "Pt", "Fe", "Pt", "Pt", "Pt", "Pt", "Pt", "Pt", "Pt", "Pt", "Pt", "Pt", "Pt", "Pt", "Pt", "Pt", "Pt", "Pt", "Pt", "Pt", "Pt", "Pt"], "cell": [[7.8796, 0.0, 0.0], [0.0, 8.809661, 0.0], [1.9699, 1.321449, 20.163874]], "positions": [[4.417497, 8.799121, 15.564882], [6.390379, 1.999178, 16.811246], [4.420945, 3.807139, 17.369115], [4.421391, 9.904002, 18.405442], [6.377344, 2.947532, 19.308539], [0.486988, 7.76909, -0.004999], [2.4524, 0.72857, 0.879675], [4.410435, 2.560662, 1.794148], [4.42308, 8.684988, 2.771928], [2.452448, 1.62603, 3.391291], [2.448592, 7.878825, 4.627097], [2.45256, 1.674291, 14.348518], [4.416625, 3.459441, 13.783546], [2.473556, 5.188858, 12.755993], [2.458086, 2.613792, 11.849947], [4.417217, 4.380545, 10.99183], [8.357159, 1.744666, 10.10844], [2.448711, 3.52284, 9.21517], [4.417447, 5.296538, 8.353064], [4.417582, 2.720927, 7.463081], [2.445664, 4.464752, 6.456421], [2.447989, 1.805127, 5.860569], [6.38943, 4.486636, 15.577217], [8.361601, 6.427811, 16.768756], [6.346011, 8.139003, 17.396325], [6.345314, 5.519339, 18.334701], [8.361939, 7.314342, 19.272077], [2.45244, 3.369631, 0.002054], [4.417591, 5.129782, 0.847894], [6.392208, 6.95909, 1.75335], [6.39183, 4.279504, 2.755449], [4.431862, 6.031404, 3.371733], [4.420721, 3.472992, 4.628691], [4.417855, 6.117559, 14.493145], [6.405779, 7.826503, 13.766091], [4.417293, 9.586951, 12.752836], [4.417425, 7.007696, 11.892782], [6.37995, 8.777989, 11.00366], [2.453789, 6.151217, 10.112983], [4.417453, 7.922181, 9.227354], [6.386202, 0.885596, 8.365543], [6.38606, 7.122566, 7.462209], [4.418913, 8.866354, 6.466688], [4.414484, 6.215048, 5.844407], [8.357293, 8.933603, 15.611467], [2.454097, 1.999919, 16.810445], [8.36091, 3.783519, 17.450619], [8.361885, 9.921041, 18.421436], [2.466847, 2.947795, 19.308326], [4.417594, 7.768898, -0.005312], [6.392582, 0.738884, 0.871561], [0.493698, 2.560674, 1.794255], [0.480442, 8.68489, 2.772518], [6.392368, 1.628616, 3.38442], [6.388007, 7.873034, 4.620179], [6.381087, 1.674734, 14.348758], [8.357601, 3.415076, 13.715476], [6.360601, 5.188958, 12.756388], [6.376999, 2.61382, 11.850255], [8.356867, 4.377265, 10.984144], [4.417863, 1.745952, 10.108264], [6.385718, 3.522812, 9.2157], [8.356752, 5.296953, 8.357391], [8.356421, 2.71887, 7.463116], [6.387917, 4.467093, 6.457045], [6.385358, 1.808168, 5.857088], [2.446161, 4.49068, 15.579334], [4.420967, 6.416882, 16.861545], [2.495562, 8.139492, 17.396992], [2.497294, 5.519454, 18.335506], [4.421677, 7.311793, 19.262043], [6.392096, 3.367183, 0.014529], [0.487601, 5.129626, 0.848535], [2.45175, 6.959615, 1.77634], [2.451899, 4.291691, 2.780286], [0.473187, 6.030907, 3.373337], [0.476759, 3.472426, 4.62934], [8.356615, 6.042417, 14.324825], [2.429645, 7.825882, 13.765962], [8.357247, 9.587391, 12.743178], [8.357406, 7.009881, 11.850276], [2.454693, 8.777753, 11.003802], [6.380749, 6.151272, 10.113929], [8.356769, 7.923897, 9.227267], [2.448771, 0.885955, 8.367145], [2.447794, 7.123672, 7.463371], [8.354807, 8.867225, 6.468276], [8.358067, 6.217741, 5.846966]]}, "relaxed_by_dft_angstrom": {"symbols": ["Pt", "Pt", "Pt", "Pt", "Pt", "Pt", "Pt", "Pt", "Pt", "Pt", "Pt", "Pt", "Pt", "Pt", "Pt", "Pt", "Pt", "Pt", "Pt", "Pt", "Pt", "Pt", "Pt", "Pt", "Pt", "Pt", "Pt", "Pt", "Pt", "Pt", "Pt", "Pt", "Pt", "Pt", "Pt", "Pt", "Pt", "Pt", "Pt", "Pt", "Pt", "Pt", "Pt", "Pt", "Pt", "Pt", "Pt", "Pt", "Pt", "Pt", "Pt", "Pt", "Pt", "Pt", "Pt", "Pt", "Pt", "Pt", "Pt", "Pt", "Pt", "Pt", "Pt", "Pt", "Pt", "Pt", "Pt", "Fe", "Pt", "Pt", "Pt", "Pt", "Pt", "Pt", "Pt", "Pt", "Pt", "Pt", "Pt", "Pt", "Pt", "Pt", "Pt", "Pt", "Pt", "Pt", "Pt", "Pt"], "cell": [[7.8796, 0.0, 0.0], [0.0, 8.809661, 0.0], [1.9699, 1.321449, 20.163874]], "positions": [[4.41909, 8.788186, 15.5659], [6.387113, 1.982333, 16.820641], [4.420312, 3.784085, 17.367665], [4.421272, 9.893816, 18.410346], [6.377548, 2.94739, 19.314138], [0.488301, 7.765404, -0.006683], [2.451166, 0.735518, 0.881438], [4.407877, 2.565514, 1.801224], [4.423348, 8.693033, 2.771449], [2.451576, 1.634171, 3.392953], [2.448788, 7.88884, 4.625124], [2.441479, 1.677837, 14.355787], [4.417705, 3.452059, 13.781012], [2.464262, 5.186996, 12.754903], [2.45944, 2.611881, 11.849741], [4.417285, 4.383806, 10.995473], [8.356523, 1.745194, 10.107901], [2.451165, 3.525195, 9.215548], [4.418156, 5.301424, 8.351856], [4.417591, 2.723201, 7.463342], [2.44825, 4.467301, 6.45814], [2.447829, 1.810644, 5.862152], [6.394587, 4.488411, 15.581103], [8.36095, 6.399824, 16.777728], [6.355853, 8.12838, 17.39461], [6.342517, 5.509111, 18.330636], [8.360666, 7.306401, 19.277985], [2.45129, 3.364523, 0.005346], [4.409865, 5.131645, 0.848602], [6.391258, 6.960522, 1.752594], [6.391367, 4.291755, 2.755436], [4.426979, 6.042737, 3.370902], [4.425442, 3.482603, 4.62775], [4.418064, 6.099671, 14.463626], [6.395748, 7.829155, 13.760953], [4.417718, 9.587703, 12.763783], [4.417628, 7.012866, 11.8775], [6.379904, 8.778847, 11.002538], [2.455877, 6.152165, 10.106219], [4.417957, 7.926327, 9.220798], [6.384532, 0.889498, 8.366507], [6.386853, 7.128265, 7.456797], [4.419112, 8.869877, 6.462351], [4.416251, 6.216067, 5.844133], [8.359081, 8.904869, 15.599623], [2.455605, 1.982665, 16.820669], [8.360061, 3.766857, 17.463518], [8.36101, 9.921374, 18.432886], [2.464799, 2.947394, 19.314155], [4.414481, 7.765602, -0.006851], [6.39156, 0.738574, 0.881022], [0.494902, 2.565877, 1.802541], [0.478686, 8.693343, 2.771877], [6.390676, 1.638431, 3.385635], [6.390215, 7.885084, 4.618344], [6.39432, 1.677782, 14.355686], [8.357811, 3.421897, 13.710558], [6.3714, 5.187007, 12.755376], [6.375567, 2.611764, 11.849885], [8.357392, 4.376839, 10.97977], [4.418002, 1.748445, 10.111497], [6.383772, 3.525238, 9.21576], [8.356343, 5.300961, 8.358706], [8.35751, 2.721167, 7.465499], [6.387254, 4.469295, 6.459141], [6.387067, 1.812622, 5.860238], [2.443422, 4.489953, 15.582488], [4.420672, 6.401592, 16.841925], [2.484769, 8.128851, 17.395412], [2.499099, 5.50937, 18.331661], [4.421091, 7.301294, 19.250536], [6.391162, 3.362811, 0.0334], [0.49286, 5.132018, 0.849267], [2.45126, 6.969856, 1.774181], [2.450767, 4.300615, 2.785458], [0.475858, 6.04239, 3.372756], [0.474174, 3.486845, 4.633658], [8.35807, 6.061031, 14.326163], [2.440491, 7.829294, 13.760268], [8.357592, 9.584978, 12.740818], [8.357482, 7.010362, 11.842889], [2.45496, 8.779132, 11.001906], [6.378994, 6.151876, 10.10736], [8.356808, 7.927637, 9.223018], [2.450344, 0.889957, 8.368255], [2.448333, 7.128293, 7.458166], [8.355886, 8.869555, 6.465493], [8.358568, 6.218542, 5.848647]]}}, {"cell": "Σ5(210) tilt boundary with one Fe", "site": "in place of one Pt, 0.1 Å from site 1, 10 neighbours at 2.39–2.91 Å and the next at 3.73, +3.5 µB", "energy_from_the_grain_eV": -0.029, "dft_version": "0.2.0", "k_mesh": [4, 4, 2], "energy_eV": -1095179.29707739, "stress_GPa": [[5.6172, 0.0004, -0.0031], [0.0004, 4.2691, 0.1798], [-0.0031, 0.1798, -0.9118]], "total_site_moment_bohr_magnetons": 7.49, "start_made_by": "relaxation in the learned potential PET-OMat", "start_angstrom": {"symbols": ["Pt", "Pt", "Pt", "Pt", "Pt", "Pt", "Pt", "Pt", "Pt", "Pt", "Pt", "Pt", "Pt", "Pt", "Pt", "Pt", "Pt", "Pt", "Pt", "Pt", "Pt", "Fe", "Pt", "Pt", "Pt", "Pt", "Pt", "Pt", "Pt", "Pt", "Pt", "Pt", "Pt", "Pt", "Pt", "Pt", "Pt", "Pt", "Pt", "Pt", "Pt", "Pt", "Pt", "Pt", "Pt", "Pt", "Pt", "Pt", "Pt", "Pt", "Pt", "Pt", "Pt", "Pt", "Pt", "Pt", "Pt", "Pt", "Pt", "Pt", "Pt", "Pt", "Pt", "Pt", "Pt", "Pt", "Pt", "Pt", "Pt", "Pt", "Pt", "Pt", "Pt", "Pt", "Pt", "Pt", "Pt", "Pt", "Pt", "Pt", "Pt", "Pt", "Pt", "Pt", "Pt", "Pt", "Pt", "Pt"], "cell": [[7.8796, 0.0, 0.0], [0.0, 8.809661, 0.0], [1.9699, 1.321449, 20.163874]], "positions": [[4.419072, 8.911436, 15.575423], [6.39656, 1.993808, 16.804701], [4.42289, 3.74408, 17.416995], [4.423096, 9.880649, 18.418208], [6.380243, 2.897343, 19.324441], [0.490669, 7.766079, 0.038209], [2.452892, 0.732116, 0.935605], [4.400783, 2.554437, 1.801254], [4.410203, 8.714232, 2.813004], [2.451993, 1.67014, 3.534634], [2.448047, 7.948293, 4.661026], [2.446681, 1.699685, 14.343696], [4.417661, 3.449005, 13.747037], [2.446489, 5.194117, 12.739373], [2.446593, 2.611169, 11.837192], [4.407709, 4.382515, 10.991895], [8.361472, 1.754733, 10.065763], [2.446946, 3.518032, 9.197985], [4.404249, 5.256662, 8.348046], [4.374908, 2.685201, 7.396146], [2.446726, 4.394628, 6.390042], [2.445418, 1.815793, 5.908302], [6.388924, 4.504174, 15.569645], [8.362403, 6.403078, 16.805473], [6.391177, 8.154101, 17.428436], [6.391102, 5.471674, 18.406996], [8.362961, 7.307189, 19.320894], [2.453227, 3.355082, 0.020655], [4.415154, 5.127409, 0.883441], [6.392825, 6.973208, 1.792616], [6.392178, 4.296791, 2.745749], [4.439575, 6.048224, 3.389527], [4.40559, 3.457791, 4.642079], [4.415388, 6.108447, 14.340316], [6.386116, 7.857822, 13.73257], [4.416531, 9.602904, 12.723565], [4.418037, 7.027503, 11.834493], [6.386265, 8.793442, 10.957167], [2.446641, 6.153125, 10.098864], [4.412155, 7.925479, 9.194749], [6.386739, 0.882366, 8.320848], [6.38665, 7.08529, 7.46636], [4.3692, 8.891284, 6.440852], [4.402068, 6.21501, 5.859111], [8.356243, 8.908858, 15.573244], [2.450061, 1.993483, 16.809417], [8.36116, 3.746691, 17.425898], [8.361648, 9.881485, 18.42176], [2.465633, 2.897901, 19.325898], [4.41542, 7.766039, 0.039082], [6.39279, 0.728247, 0.886805], [0.503747, 2.554837, 1.801155], [0.493062, 8.714084, 2.812744], [6.392083, 1.660472, 3.368151], [6.388277, 7.900501, 4.664041], [6.385641, 1.697187, 14.337006], [8.355317, 3.448818, 13.747963], [6.386501, 5.194699, 12.732377], [6.386677, 2.616909, 11.827787], [8.364964, 4.382563, 10.991845], [4.411733, 1.754617, 10.065964], [6.386494, 3.518169, 9.210142], [8.369138, 5.256295, 8.347927], [8.398129, 2.68534, 7.395872], [6.387183, 4.442039, 6.471982], [6.386107, 1.790924, 5.830048], [2.44704, 4.501836, 15.573165], [4.423876, 6.400739, 16.805104], [2.452948, 8.153653, 17.427955], [2.453908, 5.471749, 18.406629], [4.423253, 7.30786, 19.318412], [6.392665, 3.352096, 0.011931], [0.491852, 5.127519, 0.883133], [2.452536, 6.961873, 1.809234], [2.452661, 4.296075, 2.8], [0.466897, 6.047499, 3.389785], [0.492659, 3.455207, 4.640816], [8.356725, 6.10827, 14.340219], [2.447062, 7.858981, 13.745615], [8.356254, 9.603366, 12.723337], [8.355004, 7.027898, 11.834388], [2.446384, 8.791707, 10.973075], [6.386585, 6.146024, 10.090842], [8.360504, 7.925245, 9.194745], [2.446606, 0.895114, 8.298858], [2.446778, 7.105595, 7.469087], [8.40387, 8.890803, 6.441139], [8.370379, 6.214687, 5.859285]]}, "relaxed_by_dft_angstrom": {"symbols": ["Pt", "Pt", "Pt", "Pt", "Pt", "Pt", "Pt", "Pt", "Pt", "Pt", "Pt", "Pt", "Pt", "Pt", "Pt", "Pt", "Pt", "Pt", "Pt", "Pt", "Pt", "Fe", "Pt", "Pt", "Pt", "Pt", "Pt", "Pt", "Pt", "Pt", "Pt", "Pt", "Pt", "Pt", "Pt", "Pt", "Pt", "Pt", "Pt", "Pt", "Pt", "Pt", "Pt", "Pt", "Pt", "Pt", "Pt", "Pt", "Pt", "Pt", "Pt", "Pt", "Pt", "Pt", "Pt", "Pt", "Pt", "Pt", "Pt", "Pt", "Pt", "Pt", "Pt", "Pt", "Pt", "Pt", "Pt", "Pt", "Pt", "Pt", "Pt", "Pt", "Pt", "Pt", "Pt", "Pt", "Pt", "Pt", "Pt", "Pt", "Pt", "Pt", "Pt", "Pt", "Pt", "Pt", "Pt", "Pt"], "cell": [[7.8796, 0.0, 0.0], [0.0, 8.809661, 0.0], [1.9699, 1.321449, 20.163874]], "positions": [[4.421748, 8.899891, 15.568456], [6.39345, 1.981516, 16.801869], [4.423041, 3.734857, 17.416316], [4.422471, 9.871439, 18.410956], [6.378137, 2.894058, 19.314974], [0.488342, 7.76794, 0.032097], [2.452322, 0.73105, 0.91939], [4.409678, 2.558566, 1.791581], [4.397484, 8.725918, 2.813003], [2.451625, 1.723939, 3.508077], [2.448572, 8.006159, 4.688241], [2.446538, 1.693478, 14.342362], [4.415962, 3.444309, 13.755969], [2.447562, 5.187791, 12.749713], [2.447007, 2.610462, 11.836497], [4.404684, 4.381874, 11.000266], [8.363218, 1.758122, 10.059733], [2.446986, 3.518615, 9.194069], [4.400226, 5.245874, 8.351634], [4.368399, 2.681844, 7.379494], [2.447925, 4.389954, 6.370609], [2.446799, 1.770787, 5.894839], [6.390012, 4.492742, 15.569088], [8.36348, 6.390632, 16.8123], [6.391472, 8.143332, 17.423999], [6.388965, 5.468552, 18.408763], [8.361559, 7.304369, 19.322449], [2.452542, 3.352956, 0.0195], [4.414759, 5.136604, 0.884886], [6.391864, 6.991039, 1.784739], [6.391806, 4.301903, 2.729984], [4.450429, 6.068409, 3.392037], [4.425126, 3.498748, 4.633419], [4.416161, 6.103604, 14.345953], [6.386304, 7.854367, 13.730729], [4.416844, 9.605063, 12.72138], [4.416099, 7.02691, 11.842107], [6.386584, 8.795497, 10.959942], [2.446994, 6.148112, 10.105291], [4.411617, 7.919999, 9.204834], [6.386712, 0.878161, 8.323555], [6.386892, 7.057363, 7.484585], [4.392167, 8.871306, 6.462229], [4.400737, 6.213861, 5.865158], [8.355597, 8.886969, 15.561368], [2.451053, 1.984884, 16.806792], [8.359132, 3.735176, 17.42719], [8.361381, 9.873177, 18.412997], [2.465717, 2.895099, 19.317224], [4.416161, 7.768029, 0.032159], [6.391657, 0.735201, 0.881312], [0.494448, 2.558735, 1.792302], [0.504654, 8.725992, 2.812364], [6.391324, 1.660748, 3.372341], [6.38895, 7.923912, 4.662798], [6.387275, 1.692886, 14.332489], [8.358395, 3.444805, 13.755455], [6.386497, 5.189825, 12.738822], [6.386682, 2.615902, 11.825011], [8.368609, 4.382208, 11.00044], [4.410269, 1.757877, 10.059999], [6.386576, 3.520219, 9.216982], [8.373411, 5.24606, 8.351945], [8.405636, 2.682047, 7.379673], [6.387175, 4.434857, 6.476277], [6.386835, 1.795406, 5.836588], [2.44754, 4.504946, 15.583855], [4.421395, 6.391987, 16.810847], [2.451232, 8.147054, 17.424003], [2.455425, 5.469328, 18.410982], [4.422589, 7.306956, 19.322317], [6.391771, 3.350869, 0.002633], [0.489925, 5.136695, 0.885022], [2.452269, 6.975578, 1.818006], [2.451679, 4.322341, 2.776319], [0.454112, 6.068904, 3.392339], [0.474472, 3.497598, 4.633866], [8.357935, 6.10216, 14.345131], [2.448658, 7.854215, 13.747347], [8.356985, 9.605064, 12.720648], [8.357373, 7.027369, 11.842116], [2.446923, 8.792241, 10.977361], [6.386623, 6.143745, 10.104871], [8.361867, 7.919949, 9.204907], [2.44719, 0.889713, 8.300002], [2.447179, 7.09596, 7.476725], [8.381829, 8.871406, 6.462614], [8.372953, 6.213436, 5.865734]]}}, {"cell": "Σ5(210) tilt boundary with one Fe", "site": "in place of one Pt, 0.0 Å from site 8, 12 neighbours at 2.64–2.84 Å and the next at 3.91, +3.6 µB", "energy_from_the_grain_eV": -0.006, "dft_version": "0.2.0", "k_mesh": [4, 4, 2], "energy_eV": -1095179.274343598, "stress_GPa": [[5.4599, -0.0002, 0.0029], [-0.0002, 4.0253, -0.2112], [0.0029, -0.2112, -0.905]], "total_site_moment_bohr_magnetons": 7.9, "start_made_by": "relaxation in the learned potential PET-OMat", "start_angstrom": {"symbols": ["Pt", "Pt", "Pt", "Pt", "Pt", "Pt", "Pt", "Pt", "Pt", "Pt", "Pt", "Pt", "Pt", "Pt", "Fe", "Pt", "Pt", "Pt", "Pt", "Pt", "Pt", "Pt", "Pt", "Pt", "Pt", "Pt", "Pt", "Pt", "Pt", "Pt", "Pt", "Pt", "Pt", "Pt", "Pt", "Pt", "Pt", "Pt", "Pt", "Pt", "Pt", "Pt", "Pt", "Pt", "Pt", "Pt", "Pt", "Pt", "Pt", "Pt", "Pt", "Pt", "Pt", "Pt", "Pt", "Pt", "Pt", "Pt", "Pt", "Pt", "Pt", "Pt", "Pt", "Pt", "Pt", "Pt", "Pt", "Pt", "Pt", "Pt", "Pt", "Pt", "Pt", "Pt", "Pt", "Pt", "Pt", "Pt", "Pt", "Pt", "Pt", "Pt", "Pt", "Pt", "Pt", "Pt", "Pt", "Pt"], "cell": [[7.8796, 0.0, 0.0], [0.0, 8.809661, 0.0], [1.9699, 1.321449, 20.163874]], "positions": [[4.411348, 8.904671, 15.536329], [6.394087, 2.029631, 16.79032], [4.426123, 3.780918, 17.412016], [4.422975, 9.89881, 18.390477], [6.395955, 2.916822, 19.305793], [0.484558, 7.771027, 0.006945], [2.457659, 0.729599, 0.872624], [4.425131, 2.56144, 1.787718], [4.426881, 8.691599, 2.775804], [2.455905, 1.624476, 3.382244], [2.449039, 7.866213, 4.629069], [2.444692, 1.656747, 14.316862], [4.391963, 3.405399, 13.707971], [2.445283, 5.112248, 12.723961], [2.44262, 2.610099, 11.829267], [4.384412, 4.345767, 11.009495], [8.38908, 1.757091, 10.138121], [2.444961, 3.499526, 9.266984], [4.411499, 5.286943, 8.384155], [4.409984, 2.705828, 7.484575], [2.444498, 4.461022, 6.484521], [2.444141, 1.823375, 5.847432], [6.388691, 4.548136, 15.585325], [8.365674, 6.435462, 16.792853], [6.393661, 8.187077, 17.405381], [6.394081, 5.501924, 18.404366], [8.367189, 7.321589, 19.307921], [2.455164, 3.366515, 0.015674], [4.425155, 5.137492, 0.882704], [6.394514, 6.96399, 1.785882], [6.39377, 4.289682, 2.786046], [4.421886, 6.040748, 3.393891], [4.42252, 3.481729, 4.640624], [4.40179, 6.054476, 14.334746], [6.386294, 7.814408, 13.730975], [4.389617, 9.613594, 12.717246], [4.398998, 7.014466, 11.844844], [6.384431, 8.791617, 10.986834], [2.445001, 6.149089, 10.106664], [4.402931, 7.943251, 9.219343], [6.384076, 0.886394, 8.359543], [6.384638, 7.125688, 7.474977], [4.409103, 8.86281, 6.44422], [4.421887, 6.199104, 5.867204], [8.361486, 8.904262, 15.536644], [2.457022, 2.0396, 16.789684], [8.361196, 3.779401, 17.412696], [8.365617, 9.899851, 18.389987], [2.454354, 2.916588, 19.310285], [4.425573, 7.769343, 0.006242], [6.393223, 0.730076, 0.876197], [0.484739, 2.559013, 1.785521], [0.481821, 8.691634, 2.776291], [6.395533, 1.633086, 3.38939], [6.387887, 7.87343, 4.635683], [6.385007, 1.667615, 14.334675], [8.378325, 3.405485, 13.708429], [6.385258, 5.175385, 12.726698], [6.384648, 2.605517, 11.851055], [8.384989, 4.345612, 11.009646], [4.379379, 1.757603, 10.139198], [6.384591, 3.513083, 9.250797], [8.35864, 5.286598, 8.383762], [8.359744, 2.705299, 7.485054], [6.38521, 4.452703, 6.507102], [6.385002, 1.811309, 5.860577], [2.446953, 4.49547, 15.560141], [4.424167, 6.436887, 16.792881], [2.45294, 8.186338, 17.40166], [2.454547, 5.496421, 18.400834], [4.422479, 7.321312, 19.308342], [6.394931, 3.367261, 0.015842], [0.485316, 5.136861, 0.88397], [2.454328, 6.96542, 1.783106], [2.454018, 4.284603, 2.78746], [0.488315, 6.040648, 3.39413], [0.474743, 3.480594, 4.638098], [8.368988, 6.054678, 14.334138], [2.445713, 7.822692, 13.745876], [8.380535, 9.614244, 12.716463], [8.371462, 7.014694, 11.844482], [2.444982, 8.820025, 10.998075], [6.385232, 6.165354, 10.109549], [8.366025, 7.943247, 9.219099], [2.445225, 0.884343, 8.345025], [2.44508, 7.115459, 7.460769], [8.361237, 8.862563, 6.444702], [8.34635, 6.199392, 5.867013]]}, "relaxed_by_dft_angstrom": {"symbols": ["Pt", "Pt", "Pt", "Pt", "Pt", "Pt", "Pt", "Pt", "Pt", "Pt", "Pt", "Pt", "Pt", "Pt", "Fe", "Pt", "Pt", "Pt", "Pt", "Pt", "Pt", "Pt", "Pt", "Pt", "Pt", "Pt", "Pt", "Pt", "Pt", "Pt", "Pt", "Pt", "Pt", "Pt", "Pt", "Pt", "Pt", "Pt", "Pt", "Pt", "Pt", "Pt", "Pt", "Pt", "Pt", "Pt", "Pt", "Pt", "Pt", "Pt", "Pt", "Pt", "Pt", "Pt", "Pt", "Pt", "Pt", "Pt", "Pt", "Pt", "Pt", "Pt", "Pt", "Pt", "Pt", "Pt", "Pt", "Pt", "Pt", "Pt", "Pt", "Pt", "Pt", "Pt", "Pt", "Pt", "Pt", "Pt", "Pt", "Pt", "Pt", "Pt", "Pt", "Pt", "Pt", "Pt", "Pt", "Pt"], "cell": [[7.8796, 0.0, 0.0], [0.0, 8.809661, 0.0], [1.9699, 1.321449, 20.163874]], "positions": [[4.409391, 8.883586, 15.524816], [6.39484, 2.049695, 16.784345], [4.421052, 3.7751, 17.417879], [4.423885, 9.895113, 18.379653], [6.394388, 2.913906, 19.30743], [0.483774, 7.769899, -0.001889], [2.457133, 0.731291, 0.86993], [4.425125, 2.566765, 1.789777], [4.425227, 8.700002, 2.764847], [2.45382, 1.6363, 3.378949], [2.450532, 7.876563, 4.618443], [2.446342, 1.661018, 14.320636], [4.415688, 3.404362, 13.73233], [2.446132, 5.093195, 12.734922], [2.446141, 2.609187, 11.843488], [4.388701, 4.34328, 11.022382], [8.38241, 1.754528, 10.137295], [2.445037, 3.488386, 9.27811], [4.408942, 5.285227, 8.396203], [4.409431, 2.701267, 7.48632], [2.444476, 4.450093, 6.4925], [2.446388, 1.813809, 5.845228], [6.389022, 4.608631, 15.612736], [8.356849, 6.42956, 16.798053], [6.391847, 8.193486, 17.393733], [6.392899, 5.500283, 18.415305], [8.365444, 7.320562, 19.307597], [2.453868, 3.367915, 0.01874], [4.424394, 5.141563, 0.888316], [6.393881, 6.966307, 1.779898], [6.392221, 4.295492, 2.790746], [4.421239, 6.058805, 3.397474], [4.42404, 3.501704, 4.644543], [4.388039, 6.0615, 14.332828], [6.386388, 7.798101, 13.710419], [4.386465, 9.615962, 12.718989], [4.396572, 7.014741, 11.833049], [6.385251, 8.794822, 10.97901], [2.44519, 6.142048, 10.113039], [4.398156, 7.946111, 9.206706], [6.385676, 0.882419, 8.346396], [6.385708, 7.118099, 7.469791], [4.415439, 8.853792, 6.425797], [4.415564, 6.18554, 5.875146], [8.366479, 8.884524, 15.525485], [2.45326, 2.036582, 16.792079], [8.364026, 3.776318, 17.418561], [8.363147, 9.895405, 18.381625], [2.453198, 2.911989, 19.313542], [4.424108, 7.768311, -0.004129], [6.390855, 0.730945, 0.874488], [0.482881, 2.561722, 1.785029], [0.481576, 8.69771, 2.765473], [6.394732, 1.636156, 3.388656], [6.389196, 7.865831, 4.626137], [6.385314, 1.633244, 14.337685], [8.356609, 3.404003, 13.732357], [6.385831, 5.181976, 12.737273], [6.385513, 2.608203, 11.860672], [8.381605, 4.343571, 11.022662], [4.388397, 1.754531, 10.13655], [6.38537, 3.515144, 9.256549], [8.36125, 5.285317, 8.395424], [8.361759, 2.700782, 7.485903], [6.386909, 4.450039, 6.520464], [6.384531, 1.81732, 5.859268], [2.448902, 4.497202, 15.561184], [4.429345, 6.429326, 16.797912], [2.452029, 8.177221, 17.394593], [2.45369, 5.493095, 18.404201], [4.421333, 7.319962, 19.307487], [6.39382, 3.368177, 0.018998], [0.48343, 5.140299, 0.888412], [2.453611, 6.967082, 1.776836], [2.453467, 4.293545, 2.790016], [0.48663, 6.054674, 3.397462], [0.474935, 3.492771, 4.639369], [8.38447, 6.061153, 14.332866], [2.446267, 7.827726, 13.73067], [8.385043, 9.615956, 12.719644], [8.37439, 7.014821, 11.833283], [2.445457, 8.822451, 10.990376], [6.38563, 6.174423, 10.107898], [8.372429, 7.946449, 9.206444], [2.445354, 0.884965, 8.338749], [2.445442, 7.117, 7.458459], [8.356774, 8.854854, 6.424763], [8.354672, 6.186703, 5.873936]]}}, {"cell": "Σ5(210) tilt boundary with one Fe", "site": "interstitial, 10 neighbours at 2.43–2.98 Å and the next at 3.52, +3.4 µB", "energy_from_the_grain_eV": 0.372, "dft_version": "0.2.0", "k_mesh": [4, 4, 2], "energy_eV": -1107715.6341099052, "stress_GPa": [[3.1101, 0.0047, -0.0056], [0.0047, 1.4847, 0.0328], [-0.0056, 0.0328, -3.4018]], "total_site_moment_bohr_magnetons": 5.57, "start_made_by": "relaxation in the learned potential PET-OMat", "start_angstrom": {"symbols": ["Pt", "Pt", "Pt", "Pt", "Pt", "Pt", "Pt", "Pt", "Pt", "Pt", "Pt", "Pt", "Pt", "Pt", "Pt", "Pt", "Pt", "Pt", "Pt", "Pt", "Pt", "Pt", "Pt", "Pt", "Pt", "Pt", "Pt", "Pt", "Pt", "Pt", "Pt", "Pt", "Pt", "Pt", "Pt", "Pt", "Pt", "Pt", "Pt", "Pt", "Pt", "Pt", "Pt", "Pt", "Pt", "Pt", "Pt", "Pt", "Pt", "Pt", "Pt", "Pt", "Pt", "Pt", "Pt", "Pt", "Pt", "Pt", "Pt", "Pt", "Pt", "Pt", "Pt", "Pt", "Pt", "Pt", "Pt", "Pt", "Pt", "Pt", "Pt", "Pt", "Pt", "Pt", "Pt", "Pt", "Pt", "Pt", "Pt", "Pt", "Pt", "Pt", "Pt", "Pt", "Pt", "Pt", "Pt", "Pt", "Fe"], "cell": [[7.8796, 0.0, 0.0], [0.0, 8.809661, 0.0], [1.9699, 1.321449, 20.163874]], "positions": [[4.467079, 8.89721, 15.62321], [6.388609, 2.033151, 16.815332], [4.479067, 3.920364, 17.378422], [4.403242, 10.071111, 18.466984], [6.387791, 3.058889, 19.300516], [0.479048, 7.885698, 0.073906], [2.474146, 0.848892, 0.923602], [4.417008, 2.689076, 1.809313], [4.417129, 8.835848, 2.837963], [2.432936, 1.785736, 3.40097], [2.448569, 7.878729, 4.63156], [2.446844, 1.552842, 14.39585], [4.361042, 3.334948, 13.687564], [2.448063, 5.115614, 12.69704], [2.448082, 2.503445, 11.847526], [4.419597, 4.261868, 10.949143], [8.361231, 1.63917, 10.091667], [2.448662, 3.411748, 9.204979], [4.420488, 5.196664, 8.342222], [4.420197, 2.62292, 7.452774], [2.449293, 4.358831, 6.467121], [2.452345, 1.699186, 5.862198], [6.387443, 4.210669, 15.367068], [8.657295, 6.508666, 16.813171], [6.387679, 8.318402, 17.630617], [6.388568, 5.652351, 18.343327], [8.378379, 7.425137, 19.330744], [2.474192, 3.461776, 0.039079], [4.418279, 5.24995, 0.875097], [6.38512, 7.083277, 1.800831], [6.38638, 4.427267, 2.79509], [4.418422, 6.16536, 3.383422], [4.416284, 3.476709, 4.637222], [4.425519, 6.023027, 14.32595], [6.385858, 7.79056, 13.576169], [4.397204, 9.492179, 12.725822], [4.405689, 6.905877, 11.793672], [6.387798, 8.686344, 10.942618], [2.448765, 6.043739, 10.067029], [4.418934, 7.828766, 9.188624], [6.388672, 0.793414, 8.334859], [6.388034, 7.031184, 7.43752], [4.41962, 8.765012, 6.453663], [4.41596, 6.103579, 5.848328], [8.302939, 8.891164, 15.620235], [2.450493, 2.213261, 16.806188], [8.297573, 3.918756, 17.380047], [8.373512, 10.071184, 18.46578], [2.449598, 2.986996, 19.356218], [4.418036, 7.899148, 0.076811], [6.363069, 0.848338, 0.920054], [0.479196, 2.678629, 1.791317], [0.478827, 8.829232, 2.811891], [6.402223, 1.784956, 3.392885], [6.387061, 7.878544, 4.628831], [6.387375, 1.601288, 14.333016], [8.414363, 3.335776, 13.688294], [6.387364, 5.078956, 12.681276], [6.388037, 2.498432, 11.830905], [8.356547, 4.261609, 10.950837], [4.415109, 1.638903, 10.091481], [6.38832, 3.410838, 9.200199], [8.3565, 5.194518, 8.345894], [8.357205, 2.622475, 7.450527], [6.387867, 4.362765, 6.459972], [6.386531, 1.705076, 5.85144], [2.445556, 4.524514, 15.506495], [4.117724, 6.510436, 16.81206], [2.447306, 8.442119, 17.484025], [2.448448, 5.500982, 18.546102], [4.398025, 7.424911, 19.330214], [6.36333, 3.461301, 0.039114], [0.479399, 5.246266, 0.908872], [2.450811, 7.082977, 1.801925], [2.449452, 4.427459, 2.797018], [0.477225, 6.17593, 3.391777], [0.479068, 3.48838, 4.638142], [8.348755, 6.025004, 14.325452], [2.448987, 7.746989, 13.73098], [8.377788, 9.491595, 12.726216], [8.370094, 6.905781, 11.793469], [2.447855, 8.677002, 10.964352], [6.387825, 6.0467, 10.07252], [8.35765, 7.828139, 9.188806], [2.448395, 0.791783, 8.349739], [2.449374, 7.03325, 7.441922], [8.357763, 8.767696, 6.454821], [8.362224, 6.106016, 5.855414], [6.387376, 6.741459, 15.792025]]}, "relaxed_by_dft_angstrom": {"symbols": ["Pt", "Pt", "Pt", "Pt", "Pt", "Pt", "Pt", "Pt", "Pt", "Pt", "Pt", "Pt", "Pt", "Pt", "Pt", "Pt", "Pt", "Pt", "Pt", "Pt", "Pt", "Pt", "Pt", "Pt", "Pt", "Pt", "Pt", "Pt", "Pt", "Pt", "Pt", "Pt", "Pt", "Pt", "Pt", "Pt", "Pt", "Pt", "Pt", "Pt", "Pt", "Pt", "Pt", "Pt", "Pt", "Pt", "Pt", "Pt", "Pt", "Pt", "Pt", "Pt", "Pt", "Pt", "Pt", "Pt", "Pt", "Pt", "Pt", "Pt", "Pt", "Pt", "Pt", "Pt", "Pt", "Pt", "Pt", "Pt", "Pt", "Pt", "Pt", "Pt", "Pt", "Pt", "Pt", "Pt", "Pt", "Pt", "Pt", "Pt", "Pt", "Pt", "Pt", "Pt", "Pt", "Pt", "Pt", "Pt", "Fe"], "cell": [[7.8796, 0.0, 0.0], [0.0, 8.809661, 0.0], [1.9699, 1.321449, 20.163874]], "positions": [[4.439818, 8.967248, 15.658055], [6.387421, 2.031119, 16.81325], [4.477394, 3.891738, 17.377063], [4.406767, 10.059177, 18.476618], [6.386981, 3.046642, 19.309938], [0.478435, 7.875274, 0.075175], [2.473107, 0.842526, 0.932979], [4.417447, 2.689548, 1.813729], [4.416153, 8.835201, 2.829288], [2.433094, 1.788964, 3.406869], [2.449233, 7.884349, 4.623138], [2.448247, 1.588941, 14.391697], [4.372519, 3.339498, 13.683333], [2.448493, 5.108518, 12.687105], [2.448579, 2.50762, 11.839369], [4.417871, 4.268959, 10.946627], [8.362318, 1.641404, 10.095591], [2.448103, 3.41735, 9.196991], [4.420743, 5.201942, 8.339135], [4.421796, 2.624241, 7.454249], [2.448085, 4.357241, 6.460814], [2.452338, 1.699599, 5.870196], [6.38742, 4.22714, 15.355603], [8.671817, 6.496024, 16.808459], [6.387961, 8.316491, 17.627355], [6.387869, 5.63146, 18.337959], [8.378213, 7.411466, 19.326299], [2.472004, 3.450448, 0.039224], [4.4176, 5.241536, 0.870953], [6.386045, 7.076493, 1.796123], [6.385326, 4.425991, 2.789742], [4.419706, 6.164831, 3.382727], [4.416809, 3.483583, 4.636861], [4.413983, 6.032289, 14.31261], [6.388055, 7.788128, 13.580568], [4.394261, 9.488092, 12.736726], [4.39661, 6.91496, 11.785254], [6.388134, 8.689695, 10.948045], [2.447999, 6.047381, 10.057436], [4.418198, 7.833589, 9.182895], [6.388249, 0.795589, 8.344656], [6.386947, 7.035005, 7.431736], [4.420157, 8.764418, 6.446553], [4.415201, 6.104485, 5.850911], [8.336084, 8.967048, 15.658128], [2.448047, 2.199181, 16.819266], [8.297645, 3.891485, 17.376682], [8.368811, 10.059171, 18.476231], [2.448435, 2.972648, 19.372927], [4.417556, 7.885939, 0.074421], [6.362627, 0.842688, 0.930407], [0.47851, 2.679342, 1.797878], [0.479899, 8.82707, 2.811536], [6.402052, 1.785858, 3.40187], [6.387655, 7.884517, 4.618762], [6.388493, 1.590307, 14.327942], [8.40372, 3.33959, 13.683086], [6.387397, 5.090839, 12.67412], [6.387892, 2.502526, 11.828246], [8.358011, 4.268151, 10.948223], [4.414133, 1.641889, 10.095987], [6.388668, 3.417627, 9.200094], [8.355633, 5.198951, 8.34139], [8.355072, 2.621613, 7.450436], [6.389094, 4.361163, 6.456032], [6.384859, 1.702748, 5.862932], [2.448121, 4.527701, 15.506208], [4.103214, 6.495671, 16.808061], [2.448214, 8.423772, 17.495046], [2.44774, 5.470283, 18.538178], [4.397544, 7.411617, 19.326088], [6.363505, 3.450011, 0.039339], [0.478442, 5.241898, 0.901592], [2.449719, 7.075306, 1.797921], [2.450803, 4.427823, 2.789599], [0.475976, 6.170836, 3.391602], [0.480718, 3.500884, 4.633479], [8.361922, 6.03168, 14.312772], [2.447929, 7.765395, 13.750291], [8.381722, 9.488061, 12.73643], [8.379094, 6.914511, 11.785324], [2.448119, 8.681195, 10.964935], [6.388235, 6.053975, 10.068687], [8.358544, 7.8331, 9.181734], [2.448666, 0.79657, 8.352855], [2.450307, 7.037459, 7.434056], [8.3568, 8.767193, 6.446154], [8.361969, 6.110092, 5.858476], [6.387632, 6.711139, 15.800015]]}}, {"cell": "clean Σ9(221) tilt boundary", "k_mesh": [4, 4, 2], "energy_eV": -1203525.8249037806, "stress_GPa": [[3.3946, -0.0, -0.0], [-0.0, 2.3259, 0.1208], [-0.0, 0.1208, -1.2792]], "total_site_moment_bohr_magnetons": 0.0, "start_made_by": "relaxation in the learned potential PET-OMat", "start_angstrom": {"symbols": ["Pt", "Pt", "Pt", "Pt", "Pt", "Pt", "Pt", "Pt", "Pt", "Pt", "Pt", "Pt", "Pt", "Pt", "Pt", "Pt", "Pt", "Pt", "Pt", "Pt", "Pt", "Pt", "Pt", "Pt", "Pt", "Pt", "Pt", "Pt", "Pt", "Pt", "Pt", "Pt", "Pt", "Pt", "Pt", "Pt", "Pt", "Pt", "Pt", "Pt", "Pt", "Pt", "Pt", "Pt", "Pt", "Pt", "Pt", "Pt", "Pt", "Pt", "Pt", "Pt", "Pt", "Pt", "Pt", "Pt", "Pt", "Pt", "Pt", "Pt", "Pt", "Pt", "Pt", "Pt", "Pt", "Pt", "Pt", "Pt", "Pt", "Pt", "Pt", "Pt", "Pt", "Pt", "Pt", "Pt", "Pt", "Pt", "Pt", "Pt", "Pt", "Pt", "Pt", "Pt", "Pt", "Pt", "Pt", "Pt", "Pt", "Pt", "Pt", "Pt", "Pt", "Pt", "Pt", "Pt"], "cell": [[8.357578, -0.0, -0.0], [-0.0, 8.357578, -0.0], [0.0, -0.835758, 21.700238]], "positions": [[0.687233, 4.968288, 16.364785], [2.080163, 0.817056, 17.518938], [0.687233, 3.093377, 18.173391], [2.080163, 5.440417, 18.677649], [0.687233, -0.65236, 19.332204], [2.080163, 1.646918, 20.132494], [0.687233, 4.044079, 20.742742], [2.080163, 6.387118, 21.317211], [0.687233, 1.113119, 0.409642], [2.080163, 3.456158, 0.984111], [0.687233, 5.853319, 1.594359], [2.080163, 8.152597, 2.394649], [0.687233, 2.059821, 3.049204], [2.080163, 4.40686, 3.553462], [0.687233, 6.683182, 4.207915], [2.080163, 2.531949, 5.362068], [2.080163, 7.262632, 15.732146], [0.687233, 1.244306, 15.19602], [2.080163, 3.504013, 14.542173], [0.687233, 5.818249, 13.769785], [2.080163, -0.184557, 13.14174], [0.687233, 2.145994, 12.554243], [2.080163, 4.441418, 11.825982], [0.687233, 6.758152, 11.163267], [2.080163, 0.742085, 10.563586], [0.687233, 3.058819, 9.900871], [2.080163, 5.354244, 9.17261], [0.687233, 7.684794, 8.585113], [2.080163, 1.681988, 7.957068], [0.687233, 3.996224, 7.18468], [2.080163, 6.255931, 6.530833], [0.687233, 0.237605, 5.994707], [3.473093, 4.968288, 16.364785], [4.866022, 0.817056, 17.518938], [3.473093, 3.093377, 18.173391], [4.866022, 5.440417, 18.677649], [3.473093, -0.65236, 19.332204], [4.866022, 1.646918, 20.132494], [3.473093, 4.044079, 20.742742], [4.866022, 6.387118, 21.317211], [3.473093, 1.113119, 0.409642], [4.866022, 3.456158, 0.984111], [3.473093, 5.853319, 1.594359], [4.866022, 8.152597, 2.394649], [3.473093, 2.059821, 3.049204], [4.866022, 4.40686, 3.553462], [3.473093, 6.683182, 4.207915], [4.866022, 2.531949, 5.362068], [4.866022, 7.262632, 15.732146], [3.473093, 1.244306, 15.19602], [4.866022, 3.504013, 14.542173], [3.473093, 5.818249, 13.769785], [4.866022, -0.184557, 13.14174], [3.473093, 2.145994, 12.554243], [4.866022, 4.441418, 11.825982], [3.473093, 6.758152, 11.163267], [4.866022, 0.742085, 10.563586], [3.473093, 3.058819, 9.900871], [4.866022, 5.354244, 9.17261], [3.473093, 7.684794, 8.585113], [4.866022, 1.681988, 7.957068], [3.473093, 3.996224, 7.18468], [4.866022, 6.255931, 6.530833], [3.473093, 0.237605, 5.994707], [6.258952, 4.968288, 16.364785], [7.651882, 0.817056, 17.518938], [6.258952, 3.093377, 18.173391], [7.651882, 5.440417, 18.677649], [6.258952, -0.65236, 19.332204], [7.651882, 1.646918, 20.132494], [6.258952, 4.044079, 20.742742], [7.651882, 6.387118, 21.317211], [6.258952, 1.113119, 0.409642], [7.651882, 3.456158, 0.984111], [6.258952, 5.853319, 1.594359], [7.651882, 8.152597, 2.394649], [6.258952, 2.059821, 3.049204], [7.651882, 4.40686, 3.553462], [6.258952, 6.683182, 4.207915], [7.651882, 2.531949, 5.362068], [7.651882, 7.262632, 15.732146], [6.258952, 1.244306, 15.19602], [7.651882, 3.504013, 14.542173], [6.258952, 5.818249, 13.769785], [7.651882, -0.184557, 13.14174], [6.258952, 2.145994, 12.554243], [7.651882, 4.441418, 11.825982], [6.258952, 6.758152, 11.163267], [7.651882, 0.742085, 10.563586], [6.258952, 3.058819, 9.900871], [7.651882, 5.354244, 9.17261], [6.258952, 7.684794, 8.585113], [7.651882, 1.681988, 7.957068], [6.258952, 3.996224, 7.18468], [7.651882, 6.255931, 6.530833], [6.258952, 0.237605, 5.994707]]}, "relaxed_by_dft_angstrom": {"symbols": ["Pt", "Pt", "Pt", "Pt", "Pt", "Pt", "Pt", "Pt", "Pt", "Pt", "Pt", "Pt", "Pt", "Pt", "Pt", "Pt", "Pt", "Pt", "Pt", "Pt", "Pt", "Pt", "Pt", "Pt", "Pt", "Pt", "Pt", "Pt", "Pt", "Pt", "Pt", "Pt", "Pt", "Pt", "Pt", "Pt", "Pt", "Pt", "Pt", "Pt", "Pt", "Pt", "Pt", "Pt", "Pt", "Pt", "Pt", "Pt", "Pt", "Pt", "Pt", "Pt", "Pt", "Pt", "Pt", "Pt", "Pt", "Pt", "Pt", "Pt", "Pt", "Pt", "Pt", "Pt", "Pt", "Pt", "Pt", "Pt", "Pt", "Pt", "Pt", "Pt", "Pt", "Pt", "Pt", "Pt", "Pt", "Pt", "Pt", "Pt", "Pt", "Pt", "Pt", "Pt", "Pt", "Pt", "Pt", "Pt", "Pt", "Pt", "Pt", "Pt", "Pt", "Pt", "Pt", "Pt"], "cell": [[8.357578, 0.0, 0.0], [0.0, 8.357578, 0.0], [0.0, -0.835758, 21.700238]], "positions": [[0.687233, 4.967512, 16.358728], [2.080163, 0.787674, 17.532526], [0.687233, 3.085748, 18.166855], [2.080163, 5.41784, 18.670108], [0.687233, -0.672473, 19.336219], [2.080163, 1.645806, 20.129926], [0.687233, 4.046754, 20.746951], [2.080163, 6.384783, 21.322869], [0.687233, 1.115454, 0.403984], [2.080163, 3.453483, 0.979902], [0.687233, 5.854431, 1.596927], [2.080163, 8.172711, 2.390634], [0.687233, 2.082397, 3.056745], [2.080163, 4.414489, 3.559998], [0.687233, 6.712563, 4.194327], [2.080163, 2.532725, 5.368125], [2.080163, 7.266, 15.711458], [0.687233, 1.245569, 15.215263], [2.080163, 3.506523, 14.548405], [0.687233, 5.819234, 13.757438], [2.080163, -0.182701, 13.127717], [0.687233, 2.153963, 12.572871], [2.080163, 4.440197, 11.824924], [0.687233, 6.74884, 11.146258], [2.080163, 0.751398, 10.580595], [0.687233, 3.06004, 9.901929], [2.080163, 5.346274, 9.153982], [0.687233, 7.682938, 8.599136], [2.080163, 1.681003, 7.969415], [0.687233, 3.993714, 7.178448], [2.080163, 6.254669, 6.51159], [0.687233, 0.234237, 6.015395], [3.473093, 4.967512, 16.358728], [4.866022, 0.787674, 17.532526], [3.473093, 3.085748, 18.166855], [4.866022, 5.41784, 18.670108], [3.473093, -0.672473, 19.336219], [4.866022, 1.645806, 20.129926], [3.473093, 4.046754, 20.746951], [4.866022, 6.384783, 21.322869], [3.473093, 1.115454, 0.403984], [4.866022, 3.453483, 0.979902], [3.473093, 5.854431, 1.596927], [4.866022, 8.172711, 2.390634], [3.473093, 2.082397, 3.056745], [4.866022, 4.414489, 3.559998], [3.473093, 6.712563, 4.194327], [4.866022, 2.532725, 5.368125], [4.866022, 7.266, 15.711458], [3.473093, 1.245569, 15.215263], [4.866022, 3.506523, 14.548405], [3.473093, 5.819234, 13.757438], [4.866022, -0.182701, 13.127717], [3.473093, 2.153963, 12.572871], [4.866022, 4.440197, 11.824924], [3.473093, 6.74884, 11.146258], [4.866022, 0.751398, 10.580595], [3.473093, 3.06004, 9.901929], [4.866022, 5.346274, 9.153982], [3.473093, 7.682938, 8.599136], [4.866022, 1.681003, 7.969415], [3.473093, 3.993714, 7.178448], [4.866022, 6.254669, 6.51159], [3.473093, 0.234237, 6.015395], [6.258952, 4.967512, 16.358728], [7.651882, 0.787674, 17.532526], [6.258952, 3.085748, 18.166855], [7.651882, 5.41784, 18.670108], [6.258952, -0.672473, 19.336219], [7.651882, 1.645806, 20.129926], [6.258952, 4.046754, 20.746951], [7.651882, 6.384783, 21.322869], [6.258952, 1.115454, 0.403984], [7.651882, 3.453483, 0.979902], [6.258952, 5.854431, 1.596927], [7.651882, 8.172711, 2.390634], [6.258952, 2.082397, 3.056745], [7.651882, 4.414489, 3.559998], [6.258952, 6.712563, 4.194327], [7.651882, 2.532725, 5.368125], [7.651882, 7.266, 15.711458], [6.258952, 1.245569, 15.215263], [7.651882, 3.506523, 14.548405], [6.258952, 5.819234, 13.757438], [7.651882, -0.182701, 13.127717], [6.258952, 2.153963, 12.572871], [7.651882, 4.440197, 11.824924], [6.258952, 6.74884, 11.146258], [7.651882, 0.751398, 10.580595], [6.258952, 3.06004, 9.901929], [7.651882, 5.346274, 9.153982], [6.258952, 7.682938, 8.599136], [7.651882, 1.681003, 7.969415], [6.258952, 3.993714, 7.178448], [7.651882, 6.254669, 6.51159], [6.258952, 0.234237, 6.015395]]}}, {"cell": "Σ9(221) tilt boundary with one Fe", "site": "in place of one Pt, 0.0 Å from site 8, with like sites only 2.78 Å apart, 12 neighbours at 2.65–2.82 Å and the next at 3.90, +3.6 µB", "energy_from_the_grain_eV": -0.054, "dft_version": "0.2.0", "k_mesh": [4, 4, 2], "energy_eV": -1195476.3174540268, "stress_GPa": [[3.7742, -0.0, -0.0], [-0.0, 2.5485, 0.081], [-0.0, 0.081, -0.8584]], "total_site_moment_bohr_magnetons": 7.26, "start_made_by": "relaxation in the learned potential PET-OMat", "start_angstrom": {"symbols": ["Pt", "Pt", "Pt", "Pt", "Pt", "Pt", "Pt", "Pt", "Pt", "Pt", "Pt", "Pt", "Pt", "Pt", "Pt", "Pt", "Pt", "Pt", "Pt", "Pt", "Pt", "Pt", "Pt", "Pt", "Pt", "Pt", "Pt", "Pt", "Pt", "Pt", "Pt", "Pt", "Pt", "Pt", "Pt", "Pt", "Pt", "Pt", "Pt", "Pt", "Pt", "Pt", "Pt", "Pt", "Pt", "Pt", "Pt", "Pt", "Pt", "Pt", "Pt", "Pt", "Pt", "Pt", "Pt", "Pt", "Pt", "Pt", "Pt", "Pt", "Pt", "Pt", "Pt", "Pt", "Pt", "Pt", "Pt", "Pt", "Pt", "Pt", "Fe", "Pt", "Pt", "Pt", "Pt", "Pt", "Pt", "Pt", "Pt", "Pt", "Pt", "Pt", "Pt", "Pt", "Pt", "Pt", "Pt", "Pt", "Pt", "Pt", "Pt", "Pt", "Pt", "Pt", "Pt", "Pt"], "cell": [[8.357578, 0.0, 0.0], [0.0, 8.357578, 0.0], [0.0, -0.835758, 21.700238]], "positions": [[0.688008, 4.979596, 16.366232], [2.081107, 0.785188, 17.545525], [0.687134, 3.091476, 18.160872], [2.081107, 5.400908, 18.692826], [0.693901, -0.667711, 19.366647], [2.081107, 1.676128, 20.133962], [0.63443, 4.052495, 20.739392], [2.081107, 6.376059, 21.335548], [0.68838, 1.144829, 0.408678], [2.081107, 3.492925, 0.97342], [0.689906, 5.856325, 1.600285], [2.081107, 8.166517, 2.387965], [0.690679, 2.060803, 3.05628], [2.081107, 4.410989, 3.560097], [0.684277, 6.710447, 4.201649], [2.081107, 2.542237, 5.369513], [2.081107, 7.270194, 15.719834], [0.686823, 1.248888, 15.227116], [2.081107, 3.50544, 14.553732], [0.688259, 5.82065, 13.765606], [2.081107, -0.179397, 13.135735], [0.687314, 2.154981, 12.580209], [2.081107, 4.44085, 11.830743], [0.68802, 6.750466, 11.153686], [2.081107, 0.753761, 10.585844], [0.68783, 3.062036, 9.906219], [2.081107, 5.348536, 9.159122], [0.68813, 7.687586, 8.604963], [2.081107, 1.685284, 7.97083], [0.686591, 3.997084, 7.178874], [2.081107, 6.260523, 6.5173], [0.68832, 0.240467, 6.01594], [3.474207, 4.979596, 16.366232], [4.864049, 0.801349, 17.549227], [3.47508, 3.091476, 18.160872], [4.882252, 5.43472, 18.702617], [3.468314, -0.667711, 19.366647], [4.880893, 1.683709, 20.13956], [3.527784, 4.052495, 20.739392], [4.889996, 6.346869, 21.314021], [3.473835, 1.144829, 0.408678], [4.88947, 3.492512, 0.946788], [3.472308, 5.856325, 1.600285], [4.871636, 8.151181, 2.375157], [3.471535, 2.060803, 3.05628], [4.866083, 4.411745, 3.540076], [3.477937, 6.710447, 4.201649], [4.871475, 2.536128, 5.35782], [4.867873, 7.271372, 15.729259], [3.475392, 1.248888, 15.227116], [4.869139, 3.508056, 14.562098], [3.473955, 5.82065, 13.765606], [4.866768, -0.182967, 13.138391], [3.474901, 2.154981, 12.580209], [4.867511, 4.441111, 11.83386], [3.474195, 6.750466, 11.153686], [4.866593, 0.754763, 10.588992], [3.474385, 3.062036, 9.906219], [4.86729, 5.347336, 9.159979], [3.474084, 7.687586, 8.604963], [4.86675, 1.686743, 7.969862], [3.475623, 3.997084, 7.178874], [4.867012, 6.262557, 6.523297], [3.473895, 0.240467, 6.01594], [6.259896, 4.970045, 16.378252], [7.655743, 0.801349, 17.549227], [6.259896, 3.120357, 18.23126], [7.637541, 5.43472, 18.702617], [6.259896, -0.641209, 19.355971], [7.638899, 1.683709, 20.13956], [6.259896, 4.036576, 20.741816], [7.629797, 6.346869, 21.314021], [6.259896, 1.109329, 0.395903], [7.630322, 3.492512, 0.946788], [6.259896, 5.835518, 1.563159], [7.648156, 8.151181, 2.375157], [6.259896, 2.078116, 3.026624], [7.653709, 4.411745, 3.540076], [6.259896, 6.709795, 4.211763], [7.648317, 2.536128, 5.35782], [7.651919, 7.271372, 15.729259], [6.259896, 1.243492, 15.227148], [7.650654, 3.508056, 14.562098], [6.259896, 5.820332, 13.771327], [7.653024, -0.182967, 13.138391], [6.259896, 2.154933, 12.583439], [7.652281, 4.441111, 11.83386], [6.259896, 6.750345, 11.155183], [7.653199, 0.754763, 10.588992], [6.259896, 3.061517, 9.907532], [7.652502, 5.347336, 9.159979], [6.259896, 7.688715, 8.610126], [7.653043, 1.686743, 7.969862], [6.259896, 3.995882, 7.176368], [7.652781, 6.262557, 6.523297], [6.259896, 0.240345, 6.022554]]}, "relaxed_by_dft_angstrom": {"symbols": ["Pt", "Pt", "Pt", "Pt", "Pt", "Pt", "Pt", "Pt", "Pt", "Pt", "Pt", "Pt", "Pt", "Pt", "Pt", "Pt", "Pt", "Pt", "Pt", "Pt", "Pt", "Pt", "Pt", "Pt", "Pt", "Pt", "Pt", "Pt", "Pt", "Pt", "Pt", "Pt", "Pt", "Pt", "Pt", "Pt", "Pt", "Pt", "Pt", "Pt", "Pt", "Pt", "Pt", "Pt", "Pt", "Pt", "Pt", "Pt", "Pt", "Pt", "Pt", "Pt", "Pt", "Pt", "Pt", "Pt", "Pt", "Pt", "Pt", "Pt", "Pt", "Pt", "Pt", "Pt", "Pt", "Pt", "Pt", "Pt", "Pt", "Pt", "Fe", "Pt", "Pt", "Pt", "Pt", "Pt", "Pt", "Pt", "Pt", "Pt", "Pt", "Pt", "Pt", "Pt", "Pt", "Pt", "Pt", "Pt", "Pt", "Pt", "Pt", "Pt", "Pt", "Pt", "Pt", "Pt"], "cell": [[8.357578, 0.0, 0.0], [0.0, 8.357578, 0.0], [0.0, -0.835758, 21.700238]], "positions": [[0.68448, 4.968094, 16.370416], [2.081107, 0.78977, 17.537872], [0.691092, 3.089832, 18.170684], [2.081107, 5.401286, 18.700666], [0.694686, -0.664922, 19.361313], [2.081107, 1.668888, 20.135349], [0.636349, 4.051519, 20.743362], [2.081107, 6.382108, 21.335873], [0.69111, 1.150937, 0.415035], [2.081107, 3.504144, 0.975587], [0.68978, 5.863934, 1.601209], [2.081107, 8.158625, 2.389817], [0.692364, 2.048302, 3.057334], [2.081107, 4.409755, 3.555495], [0.683011, 6.705637, 4.2092], [2.081107, 2.546692, 5.367154], [2.081107, 7.259928, 15.726321], [0.688075, 1.242147, 15.221645], [2.081107, 3.503361, 14.553949], [0.687441, 5.817516, 13.769752], [2.081107, -0.181482, 13.13942], [0.687236, 2.153501, 12.577111], [2.081107, 4.440902, 11.832399], [0.687714, 6.752645, 11.157334], [2.081107, 0.752537, 10.58323], [0.687835, 3.062827, 9.904795], [2.081107, 5.350783, 9.164251], [0.688248, 7.689343, 8.602936], [2.081107, 1.687943, 7.968809], [0.687328, 4.000239, 7.177796], [2.081107, 6.265022, 6.522328], [0.687875, 0.24581, 6.012521], [3.477734, 4.968094, 16.370416], [4.863569, 0.814389, 17.542294], [3.471122, 3.089832, 18.170684], [4.875855, 5.442113, 18.70818], [3.467528, -0.664922, 19.361313], [4.881363, 1.678121, 20.143768], [3.525865, 4.051519, 20.743362], [4.890415, 6.349434, 21.308538], [3.471105, 1.150937, 0.415035], [4.889636, 3.497009, 0.947654], [3.472435, 5.863934, 1.601209], [4.872521, 8.143139, 2.372185], [3.46985, 2.048302, 3.057334], [4.860305, 4.409379, 3.53166], [3.479203, 6.705637, 4.2092], [4.87356, 2.540662, 5.355136], [4.86657, 7.267639, 15.733667], [3.474139, 1.242147, 15.221645], [4.87083, 3.504429, 14.563562], [3.474773, 5.817516, 13.769752], [4.86659, -0.183981, 13.140397], [3.474979, 2.153501, 12.577111], [4.867081, 4.44092, 11.833867], [3.4745, 6.752645, 11.157334], [4.867242, 0.754517, 10.584843], [3.474379, 3.062827, 9.904795], [4.866857, 5.350198, 9.16232], [3.473967, 7.689343, 8.602936], [4.86742, 1.689867, 7.965897], [3.474887, 4.000239, 7.177796], [4.865595, 6.266124, 6.528414], [3.47434, 0.24581, 6.012521], [6.259896, 4.979276, 16.384696], [7.656224, 0.814389, 17.542294], [6.259896, 3.122568, 18.229313], [7.643937, 5.442113, 18.70818], [6.259896, -0.63805, 19.349597], [7.638429, 1.678121, 20.143768], [6.259896, 4.028984, 20.723537], [7.629378, 6.349434, 21.308538], [6.259896, 1.106843, 0.399188], [7.630156, 3.497009, 0.947654], [6.259896, 5.834395, 1.556259], [7.647271, 8.143139, 2.372185], [6.259896, 2.070798, 3.022859], [7.659487, 4.409379, 3.53166], [6.259896, 6.696623, 4.219031], [7.646232, 2.540662, 5.355136], [7.653223, 7.267639, 15.733667], [6.259896, 1.238767, 15.221602], [7.648962, 3.504429, 14.563562], [6.259896, 5.816892, 13.772494], [7.653202, -0.183981, 13.140397], [6.259896, 2.153942, 12.580485], [7.652711, 4.44092, 11.833867], [6.259896, 6.752538, 11.157773], [7.65255, 0.754517, 10.584843], [6.259896, 3.063588, 9.905272], [7.652935, 5.350198, 9.16232], [6.259896, 7.690881, 8.606286], [7.652372, 1.689867, 7.965897], [6.259896, 4.00166, 7.175591], [7.654197, 6.266124, 6.528414], [6.259896, 0.24283, 6.015574]]}}, {"cell": "Σ9(221) tilt boundary with one Fe", "site": "in place of one Pt, 0.0 Å from site 5, with like sites only 2.76 Å apart, 12 neighbours at 2.72–2.86 Å and the next at 3.83, +3.6 µB", "energy_from_the_grain_eV": 0.023, "dft_version": "0.2.0", "k_mesh": [4, 4, 2], "energy_eV": -1195476.2384299096, "stress_GPa": [[3.7261, -0.0, -0.0], [-0.0, 2.5144, 0.149], [-0.0, 0.149, -0.7644]], "total_site_moment_bohr_magnetons": 6.9, "start_made_by": "relaxation in the learned potential PET-OMat", "start_angstrom": {"symbols": ["Pt", "Pt", "Pt", "Pt", "Pt", "Pt", "Pt", "Pt", "Pt", "Pt", "Pt", "Pt", "Pt", "Pt", "Pt", "Pt", "Pt", "Pt", "Pt", "Pt", "Pt", "Pt", "Pt", "Pt", "Pt", "Pt", "Pt", "Pt", "Pt", "Pt", "Pt", "Pt", "Pt", "Pt", "Pt", "Pt", "Pt", "Pt", "Pt", "Pt", "Fe", "Pt", "Pt", "Pt", "Pt", "Pt", "Pt", "Pt", "Pt", "Pt", "Pt", "Pt", "Pt", "Pt", "Pt", "Pt", "Pt", "Pt", "Pt", "Pt", "Pt", "Pt", "Pt", "Pt", "Pt", "Pt", "Pt", "Pt", "Pt", "Pt", "Pt", "Pt", "Pt", "Pt", "Pt", "Pt", "Pt", "Pt", "Pt", "Pt", "Pt", "Pt", "Pt", "Pt", "Pt", "Pt", "Pt", "Pt", "Pt", "Pt", "Pt", "Pt", "Pt", "Pt", "Pt", "Pt"], "cell": [[8.357578, 0.0, 0.0], [0.0, 8.357578, 0.0], [0.0, -0.835758, 21.700238]], "positions": [[0.691803, 4.982251, 16.373913], [2.084196, 0.800096, 17.548675], [0.679464, 3.087219, 18.172487], [2.078679, 5.418888, 18.701449], [0.687402, -0.676304, 19.344059], [2.103782, 1.632042, 20.154556], [0.69011, 4.017965, 20.767815], [2.097243, 6.415835, 21.35141], [0.737173, 1.117056, 0.399675], [2.102917, 3.41229, 0.977091], [0.689386, 5.867054, 1.596187], [2.103627, 8.198784, 2.348234], [0.686653, 2.078581, 3.061885], [2.079076, 4.414981, 3.556528], [0.682899, 6.697395, 4.195618], [2.084052, 2.525754, 5.36372], [2.081542, 7.276249, 15.725088], [0.687867, 1.253581, 15.223934], [2.082358, 3.513924, 14.560793], [0.689146, 5.824659, 13.765391], [2.080926, -0.177385, 13.135102], [0.688694, 2.160754, 12.580483], [2.081535, 4.445525, 11.831162], [0.688738, 6.75451, 11.15171], [2.081115, 0.757738, 10.584403], [0.688678, 3.066366, 9.905706], [2.081899, 5.352143, 9.155359], [0.690003, 7.692287, 8.601761], [2.081226, 1.687905, 7.968994], [0.689002, 4.003679, 7.17962], [2.083481, 6.261603, 6.507428], [0.688605, 0.238399, 6.007238], [3.474037, 4.981744, 16.37756], [4.863878, 0.800096, 17.548675], [3.474037, 3.094024, 18.190144], [4.869394, 5.418888, 18.701449], [3.474037, -0.655083, 19.3867], [4.844291, 1.632042, 20.154556], [3.474037, 4.064298, 20.762618], [4.85083, 6.415835, 21.35141], [3.474037, 1.124849, 0.378507], [4.845157, 3.41229, 0.977091], [3.474037, 5.837011, 1.602438], [4.844446, 8.198784, 2.348234], [3.474037, 2.109773, 3.003609], [4.868997, 4.414981, 3.556528], [3.474037, 6.736454, 4.173161], [4.864021, 2.525754, 5.36372], [4.866532, 7.276249, 15.725088], [3.474037, 1.250845, 15.225145], [4.865715, 3.513924, 14.560793], [3.474037, 5.824866, 13.767423], [4.867147, -0.177385, 13.135102], [3.474037, 2.159765, 12.580113], [4.866538, 4.445525, 11.831162], [3.474037, 6.75441, 11.151596], [4.866958, 0.757738, 10.584403], [3.474037, 3.066449, 9.904579], [4.866174, 5.352143, 9.155359], [3.474037, 7.688183, 8.600923], [4.866847, 1.687905, 7.968994], [3.474037, 3.998203, 7.173619], [4.864593, 6.261603, 6.507428], [3.474037, 0.237364, 6.013098], [6.256271, 4.982251, 16.373913], [7.652826, 0.788912, 17.537444], [6.26861, 3.087219, 18.172487], [7.652826, 5.408686, 18.69443], [6.260671, -0.676304, 19.344059], [7.652826, 1.619917, 20.137991], [6.257963, 4.017965, 20.767815], [7.652826, 6.389617, 21.333122], [6.210901, 1.117056, 0.399675], [7.652826, 3.428598, 0.984086], [6.258687, 5.867054, 1.596187], [7.652826, 8.188926, 2.38011], [6.26142, 2.078581, 3.061885], [7.652826, 4.413501, 3.550154], [6.265174, 6.697395, 4.195618], [7.652826, 2.541354, 5.372634], [7.652826, 7.271533, 15.715075], [6.260207, 1.253581, 15.223934], [7.652826, 3.516024, 14.560487], [6.258927, 5.824659, 13.765391], [7.652826, -0.176342, 13.132146], [6.25938, 2.160754, 12.580483], [7.652826, 4.445738, 11.831061], [6.259336, 6.75451, 11.15171], [7.652826, 0.758876, 10.585342], [6.259395, 3.066366, 9.905706], [7.652826, 5.353464, 9.160613], [6.25807, 7.692287, 8.601761], [7.652826, 1.688541, 7.970083], [6.259072, 4.003679, 7.17962], [7.652826, 6.271292, 6.526757], [6.259469, 0.238399, 6.007238]]}, "relaxed_by_dft_angstrom": {"symbols": ["Pt", "Pt", "Pt", "Pt", "Pt", "Pt", "Pt", "Pt", "Pt", "Pt", "Pt", "Pt", "Pt", "Pt", "Pt", "Pt", "Pt", "Pt", "Pt", "Pt", "Pt", "Pt", "Pt", "Pt", "Pt", "Pt", "Pt", "Pt", "Pt", "Pt", "Pt", "Pt", "Pt", "Pt", "Pt", "Pt", "Pt", "Pt", "Pt", "Pt", "Fe", "Pt", "Pt", "Pt", "Pt", "Pt", "Pt", "Pt", "Pt", "Pt", "Pt", "Pt", "Pt", "Pt", "Pt", "Pt", "Pt", "Pt", "Pt", "Pt", "Pt", "Pt", "Pt", "Pt", "Pt", "Pt", "Pt", "Pt", "Pt", "Pt", "Pt", "Pt", "Pt", "Pt", "Pt", "Pt", "Pt", "Pt", "Pt", "Pt", "Pt", "Pt", "Pt", "Pt", "Pt", "Pt", "Pt", "Pt", "Pt", "Pt", "Pt", "Pt", "Pt", "Pt", "Pt", "Pt"], "cell": [[8.357578, 0.0, 0.0], [0.0, 8.357578, 0.0], [0.0, -0.835758, 21.700238]], "positions": [[0.692348, 4.98621, 16.376841], [2.083884, 0.803637, 17.545334], [0.679168, 3.089958, 18.166726], [2.078521, 5.421644, 18.709379], [0.68494, -0.677245, 19.341616], [2.103292, 1.626792, 20.151669], [0.687215, 4.003573, 20.767777], [2.093695, 6.412913, 21.350537], [0.736727, 1.113556, 0.401822], [2.101467, 3.414851, 0.974159], [0.688706, 5.870418, 1.594269], [2.102135, 8.197802, 2.359796], [0.68602, 2.076442, 3.057001], [2.075151, 4.412542, 3.551505], [0.681642, 6.686223, 4.203464], [2.084463, 2.527678, 5.363107], [2.082721, 7.275516, 15.725901], [0.688323, 1.254053, 15.22147], [2.082176, 3.514366, 14.561715], [0.689737, 5.824822, 13.767938], [2.081448, -0.176517, 13.136503], [0.688896, 2.160452, 12.577808], [2.081046, 4.445176, 11.832334], [0.688547, 6.756813, 11.155349], [2.081508, 0.758011, 10.580558], [0.688516, 3.068035, 9.904354], [2.081171, 5.355295, 9.158865], [0.690202, 7.694609, 8.600132], [2.082493, 1.69101, 7.967416], [0.68846, 4.005513, 7.179057], [2.082554, 6.264785, 6.512084], [0.688877, 0.241005, 6.001628], [3.474037, 4.981878, 16.381857], [4.864189, 0.803637, 17.545334], [3.474037, 3.095392, 18.195797], [4.869552, 5.421644, 18.709379], [3.474037, -0.651182, 19.387806], [4.844781, 1.626792, 20.151669], [3.474037, 4.06217, 20.767802], [4.854379, 6.412913, 21.350537], [3.474037, 1.119659, 0.385448], [4.846607, 3.414851, 0.974159], [3.474037, 5.84544, 1.603427], [4.845939, 8.197802, 2.359796], [3.474037, 2.120537, 2.998047], [4.872923, 4.412542, 3.551505], [3.474037, 6.716389, 4.182713], [4.86361, 2.527678, 5.363107], [4.865353, 7.275516, 15.725901], [3.474037, 1.251318, 15.223898], [4.865898, 3.514366, 14.561715], [3.474037, 5.823533, 13.769223], [4.866626, -0.176517, 13.136503], [3.474037, 2.159237, 12.578763], [4.867028, 4.445176, 11.832334], [3.474037, 6.755891, 11.154297], [4.866565, 0.758011, 10.580558], [3.474037, 3.069344, 9.90376], [4.866902, 5.355295, 9.158865], [3.474037, 7.690638, 8.597086], [4.865581, 1.69101, 7.967416], [3.474037, 4.004575, 7.174388], [4.865519, 6.264785, 6.512084], [3.474037, 0.240281, 6.005566], [6.255726, 4.98621, 16.376841], [7.652826, 0.791279, 17.530286], [6.268906, 3.089958, 18.166726], [7.652826, 5.407526, 18.698978], [6.263134, -0.677245, 19.341616], [7.652826, 1.607171, 20.129733], [6.260858, 4.003573, 20.767777], [7.652826, 6.385715, 21.330235], [6.211346, 1.113556, 0.401822], [7.652826, 3.425306, 0.979307], [6.259368, 5.870418, 1.594269], [7.652826, 8.183841, 2.38434], [6.262053, 2.076442, 3.057001], [7.652826, 4.412693, 3.542844], [6.266431, 6.686223, 4.203464], [7.652826, 2.545297, 5.367482], [7.652826, 7.271224, 15.715052], [6.259751, 1.254053, 15.22147], [7.652826, 3.5161, 14.56081], [6.258337, 5.824822, 13.767938], [7.652826, -0.174816, 13.133127], [6.259178, 2.160452, 12.577808], [7.652826, 4.446008, 11.832138], [6.259527, 6.756813, 11.155349], [7.652826, 0.759865, 10.581594], [6.259558, 3.068035, 9.904354], [7.652826, 5.356162, 9.163824], [6.257871, 7.694609, 8.600132], [7.652826, 1.689866, 7.966726], [6.259614, 4.005513, 7.179057], [7.652826, 6.277222, 6.535136], [6.259197, 0.241005, 6.001628]]}}, {"cell": "Σ9(221) tilt boundary with one Fe", "site": "in place of one Pt, 0.0 Å from site 10, with like sites only 2.77 Å apart, 12 neighbours at 2.69–2.80 Å and the next at 3.90, +3.6 µB", "energy_from_the_grain_eV": 0.218, "dft_version": "0.2.0", "k_mesh": [4, 4, 2], "energy_eV": -1195476.0428249277, "stress_GPa": [[3.7586, -0.0, -0.0], [-0.0, 2.5507, 0.0783], [-0.0, 0.0783, -0.7347]], "total_site_moment_bohr_magnetons": 7.4, "start_made_by": "relaxation in the learned potential PET-OMat", "start_angstrom": {"symbols": ["Pt", "Pt", "Pt", "Pt", "Pt", "Pt", "Pt", "Pt", "Pt", "Pt", "Pt", "Pt", "Pt", "Pt", "Pt", "Pt", "Pt", "Pt", "Pt", "Pt", "Pt", "Pt", "Pt", "Pt", "Pt", "Pt", "Pt", "Pt", "Pt", "Pt", "Pt", "Pt", "Pt", "Pt", "Pt", "Pt", "Pt", "Pt", "Pt", "Pt", "Pt", "Pt", "Pt", "Pt", "Pt", "Pt", "Pt", "Pt", "Pt", "Pt", "Pt", "Pt", "Pt", "Pt", "Pt", "Pt", "Pt", "Pt", "Pt", "Pt", "Pt", "Pt", "Pt", "Pt", "Pt", "Pt", "Pt", "Pt", "Pt", "Pt", "Pt", "Pt", "Pt", "Pt", "Pt", "Pt", "Pt", "Pt", "Pt", "Pt", "Pt", "Pt", "Pt", "Fe", "Pt", "Pt", "Pt", "Pt", "Pt", "Pt", "Pt", "Pt", "Pt", "Pt", "Pt", "Pt"], "cell": [[8.357578, 0.0, 0.0], [0.0, 8.357578, 0.0], [0.0, -0.835758, 21.700238]], "positions": [[0.691632, 4.951594, 16.363385], [2.081107, 0.781621, 17.517062], [0.687761, 3.076755, 18.170936], [2.081107, 5.412174, 18.672702], [0.686957, -0.67361, 19.328358], [2.081107, 1.639555, 20.128684], [0.68743, 4.044897, 20.748459], [2.081107, 6.385031, 21.321021], [0.68744, 1.113332, 0.405417], [2.081107, 3.450777, 0.981449], [0.687752, 5.856738, 1.597866], [2.081107, 8.174622, 2.394957], [0.687353, 2.084082, 3.063389], [2.081107, 4.419134, 3.559476], [0.686595, 6.714014, 4.201304], [2.081107, 2.543856, 5.372723], [2.081107, 7.238587, 15.701124], [0.689754, 1.231222, 15.196225], [2.081107, 3.525856, 14.533052], [0.633918, 5.834094, 13.766568], [2.081107, -0.185227, 13.12699], [0.685537, 2.175362, 12.571986], [2.081107, 4.477048, 11.842213], [0.690553, 6.761062, 11.153449], [2.081107, 0.766198, 10.582763], [0.689542, 3.065715, 9.914393], [2.081107, 5.351511, 9.163639], [0.686681, 7.687789, 8.604013], [2.081107, 1.680008, 7.963806], [0.686466, 3.999477, 7.196411], [2.081107, 6.259221, 6.518676], [0.688681, 0.240542, 6.017812], [3.470582, 4.951594, 16.363385], [4.871041, 0.791771, 17.524967], [3.474453, 3.076755, 18.170936], [4.868863, 5.417016, 18.662842], [3.475257, -0.67361, 19.328358], [4.868864, 1.644338, 20.127723], [3.474784, 4.044897, 20.748459], [4.867274, 6.383432, 21.320681], [3.474774, 1.113332, 0.405417], [4.867963, 3.451792, 0.980637], [3.474462, 5.856738, 1.597866], [4.867599, 8.172879, 2.396118], [3.474861, 2.084082, 3.063389], [4.866922, 4.416501, 3.560974], [3.475619, 6.714014, 4.201304], [4.867577, 2.546398, 5.380795], [4.865192, 7.254013, 15.694958], [3.47246, 1.231222, 15.196225], [4.884336, 3.553977, 14.529086], [3.528296, 5.834094, 13.766568], [4.887093, -0.21038, 13.145798], [3.476677, 2.175362, 12.571986], [4.893961, 4.472508, 11.87827], [3.471661, 6.761062, 11.153449], [4.867369, 0.745419, 10.595326], [3.472672, 3.065715, 9.914393], [4.870117, 5.352243, 9.189951], [3.475533, 7.687789, 8.604013], [4.87067, 1.68579, 7.981992], [3.475748, 3.999477, 7.196411], [4.86916, 6.265384, 6.529129], [3.473533, 0.240542, 6.017812], [6.259896, 5.006274, 16.33662], [7.648751, 0.791771, 17.524967], [6.259896, 3.094752, 18.141005], [7.650929, 5.417016, 18.662842], [6.259896, -0.673168, 19.333907], [7.650928, 1.644338, 20.127723], [6.259896, 4.042198, 20.738531], [7.652518, 6.383432, 21.320681], [6.259896, 1.113178, 0.406383], [7.651829, 3.451792, 0.980637], [6.259896, 5.854423, 1.595705], [7.652193, 8.172879, 2.396118], [6.259896, 2.081968, 3.066164], [7.65287, 4.416501, 3.560974], [6.259896, 6.710278, 4.202704], [7.652215, 2.546398, 5.380795], [7.6546, 7.254013, 15.694958], [6.259896, 1.285451, 15.22351], [7.635457, 3.553977, 14.529086], [6.259896, 5.857524, 13.770278], [7.632699, -0.21038, 13.145798], [6.259896, 2.136834, 12.58799], [7.625831, 4.472508, 11.87827], [6.259896, 6.744421, 11.204891], [7.652424, 0.745419, 10.595326], [6.259896, 3.065074, 9.942666], [7.649676, 5.352243, 9.189951], [6.259896, 7.687122, 8.609312], [7.649122, 1.68579, 7.981992], [6.259896, 4.001758, 7.207593], [7.650632, 6.265384, 6.529129], [6.259896, 0.245088, 6.011698]]}, "relaxed_by_dft_angstrom": {"symbols": ["Pt", "Pt", "Pt", "Pt", "Pt", "Pt", "Pt", "Pt", "Pt", "Pt", "Pt", "Pt", "Pt", "Pt", "Pt", "Pt", "Pt", "Pt", "Pt", "Pt", "Pt", "Pt", "Pt", "Pt", "Pt", "Pt", "Pt", "Pt", "Pt", "Pt", "Pt", "Pt", "Pt", "Pt", "Pt", "Pt", "Pt", "Pt", "Pt", "Pt", "Pt", "Pt", "Pt", "Pt", "Pt", "Pt", "Pt", "Pt", "Pt", "Pt", "Pt", "Pt", "Pt", "Pt", "Pt", "Pt", "Pt", "Pt", "Pt", "Pt", "Pt", "Pt", "Pt", "Pt", "Pt", "Pt", "Pt", "Pt", "Pt", "Pt", "Pt", "Pt", "Pt", "Pt", "Pt", "Pt", "Pt", "Pt", "Pt", "Pt", "Pt", "Pt", "Pt", "Fe", "Pt", "Pt", "Pt", "Pt", "Pt", "Pt", "Pt", "Pt", "Pt", "Pt", "Pt", "Pt"], "cell": [[8.357578, 0.0, 0.0], [0.0, 8.357578, 0.0], [0.0, -0.835758, 21.700238]], "positions": [[0.69325, 4.948513, 16.36667], [2.081107, 0.795179, 17.510073], [0.684415, 3.077647, 18.175191], [2.081107, 5.41295, 18.674316], [0.688966, -0.668015, 19.325217], [2.081107, 1.640117, 20.128595], [0.686743, 4.045955, 20.749001], [2.081107, 6.386207, 21.320624], [0.688558, 1.112567, 0.407038], [2.081107, 3.451054, 0.980891], [0.68687, 5.855962, 1.596159], [2.081107, 8.166698, 2.396488], [0.688188, 2.074951, 3.06379], [2.081107, 4.413943, 3.552289], [0.685385, 6.698949, 4.204464], [2.081107, 2.55052, 5.373513], [2.081107, 7.236033, 15.704297], [0.69048, 1.219552, 15.185921], [2.081107, 3.518153, 14.529045], [0.634182, 5.826909, 13.771456], [2.081107, -0.18885, 13.122371], [0.687401, 2.174906, 12.562347], [2.081107, 4.483742, 11.836781], [0.691738, 6.767257, 11.154224], [2.081107, 0.765689, 10.572241], [0.692737, 3.067559, 9.908509], [2.081107, 5.362634, 9.163543], [0.68659, 7.694634, 8.59296], [2.081107, 1.683083, 7.955273], [0.684827, 4.004743, 7.200648], [2.081107, 6.256764, 6.517469], [0.69165, 0.243089, 6.004182], [3.468964, 4.948513, 16.36667], [4.873652, 0.803803, 17.523264], [3.477799, 3.077647, 18.175191], [4.865611, 5.426763, 18.666802], [3.473248, -0.668015, 19.325217], [4.868946, 1.644221, 20.131837], [3.475471, 4.045955, 20.749001], [4.866898, 6.386479, 21.319892], [3.473656, 1.112567, 0.407038], [4.867251, 3.450605, 0.981026], [3.475344, 5.855962, 1.596159], [4.867281, 8.165945, 2.397845], [3.474026, 2.074951, 3.06379], [4.867779, 4.408531, 3.555269], [3.476829, 6.698949, 4.204464], [4.867895, 2.548602, 5.381841], [4.858711, 7.253503, 15.705413], [3.471734, 1.219552, 15.185921], [4.88174, 3.543104, 14.534274], [3.528032, 5.826909, 13.771456], [4.884541, -0.213314, 13.146455], [3.474813, 2.174906, 12.562347], [4.891983, 4.47092, 11.88093], [3.470476, 6.767257, 11.154224], [4.866833, 0.744523, 10.589828], [3.469477, 3.067559, 9.908509], [4.871376, 5.36001, 9.200235], [3.475624, 7.694634, 8.59296], [4.87182, 1.690081, 7.977806], [3.477387, 4.004743, 7.200648], [4.868135, 6.271377, 6.53649], [3.470564, 0.243089, 6.004182], [6.259896, 5.007227, 16.348025], [7.64614, 0.803803, 17.523264], [6.259896, 3.099865, 18.155818], [7.654181, 5.426763, 18.666802], [6.259896, -0.666241, 19.33366], [7.650846, 1.644221, 20.131837], [6.259896, 4.046195, 20.744679], [7.652894, 6.386479, 21.319892], [6.259896, 1.112222, 0.41051], [7.652541, 3.450605, 0.981026], [6.259896, 5.855268, 1.595598], [7.652511, 8.165945, 2.397845], [6.259896, 2.072015, 3.066576], [7.652013, 4.408531, 3.555269], [6.259896, 6.694187, 4.20738], [7.651897, 2.548602, 5.381841], [7.661081, 7.253503, 15.705413], [6.259896, 1.273737, 15.210631], [7.638052, 3.543104, 14.534274], [6.259896, 5.859395, 13.793628], [7.635251, -0.213314, 13.146455], [6.259896, 2.132938, 12.584598], [7.627809, 4.47092, 11.88093], [6.259896, 6.745335, 11.21355], [7.652959, 0.744523, 10.589828], [6.259896, 3.066912, 9.946221], [7.648416, 5.36001, 9.200235], [6.259896, 7.696605, 8.601024], [7.647972, 1.690081, 7.977806], [6.259896, 4.008451, 7.213209], [7.651657, 6.271377, 6.53649], [6.259896, 0.246755, 6.000843]]}}, {"cell": "clean Σ5(100) twist boundary", "k_mesh": [4, 4, 2], "energy_eV": -1253672.4821451278, "stress_GPa": [[2.4129, -0.0, 0.0], [-0.0, 2.4129, -0.0], [0.0, -0.0, -0.9947]], "total_site_moment_bohr_magnetons": 0.0, "start_made_by": "relaxation in the learned potential PET-OMat", "start_angstrom": {"symbols": ["Pt", "Pt", "Pt", "Pt", "Pt", "Pt", "Pt", "Pt", "Pt", "Pt", "Pt", "Pt", "Pt", "Pt", "Pt", "Pt", "Pt", "Pt", "Pt", "Pt", "Pt", "Pt", "Pt", "Pt", "Pt", "Pt", "Pt", "Pt", "Pt", "Pt", "Pt", "Pt", "Pt", "Pt", "Pt", "Pt", "Pt", "Pt", "Pt", "Pt", "Pt", "Pt", "Pt", "Pt", "Pt", "Pt", "Pt", "Pt", "Pt", "Pt", "Pt", "Pt", "Pt", "Pt", "Pt", "Pt", "Pt", "Pt", "Pt", "Pt", "Pt", "Pt", "Pt", "Pt", "Pt", "Pt", "Pt", "Pt", "Pt", "Pt", "Pt", "Pt", "Pt", "Pt", "Pt", "Pt", "Pt", "Pt", "Pt", "Pt", "Pt", "Pt", "Pt", "Pt", "Pt", "Pt", "Pt", "Pt", "Pt", "Pt", "Pt", "Pt", "Pt", "Pt", "Pt", "Pt", "Pt", "Pt", "Pt", "Pt"], "cell": [[8.357578, -2.785859, 0.0], [2.785859, 8.357578, 0.0], [0.0, 0.0, 20.254744]], "positions": [[8.416863, 2.806473, 16.38125], [2.733292, 2.79215, 16.38125], [2.79638, 5.529245, 16.38125], [5.575078, 2.799312, 16.063227], [8.353775, 0.069378, 16.38125], [9.761777, 4.234107, 18.28281], [4.224013, 4.184331, 18.28281], [6.926142, 1.414292, 18.28281], [1.388378, 1.364517, 18.28281], [1.396289, 4.192241, 18.35527], [8.360937, -2.772407, 0.010568], [8.36079, -0.001973, 0.010568], [8.345511, 2.799459, 0.010568], [2.804644, 2.799164, 0.010568], [2.789365, 5.600597, 0.010568], [1.388378, 1.364517, 1.993071], [9.753866, 1.406382, 1.92061], [9.761777, 4.234107, 1.993071], [4.224013, 4.184331, 1.993071], [6.926142, 1.414292, 1.993071], [2.733292, 2.79215, 3.894631], [2.79638, 5.529245, 3.894631], [8.360937, -2.772407, 4.212654], [8.353775, 0.069378, 3.894631], [8.416863, 2.806473, 3.894631], [3.107089, 6.461373, 14.022003], [8.043066, -0.862749, 14.022003], [7.484735, 3.117183, 14.022003], [9.753866, 1.406382, 14.340026], [3.66542, 2.481441, 14.022003], [7.842003, 1.109005, 12.120443], [1.693665, 2.280378, 12.120443], [9.45649, 3.318245, 12.120443], [3.308152, 4.489618, 12.120443], [8.360937, -2.772407, 12.047982], [9.753866, 1.406382, 10.13794], [3.612547, 2.529863, 10.13794], [3.058666, 6.4085, 10.13794], [8.091489, -0.809877, 10.13794], [7.537608, 3.06876, 10.13794], [3.308152, 4.489618, 8.155438], [5.575078, 2.799312, 8.227898], [7.842003, 1.109005, 8.155438], [1.693665, 2.280378, 8.155438], [9.45649, 3.318245, 8.155438], [8.043066, -0.862749, 6.253878], [7.484735, 3.117183, 6.253878], [9.753866, 1.406382, 5.935855], [3.66542, 2.481441, 6.253878], [3.107089, 6.461373, 6.253878], [2.845144, 0.020614, 16.38125], [8.305011, 5.578009, 16.38125], [5.582239, -0.042474, 16.38125], [8.360937, -2.772407, 16.063227], [5.567916, 5.641097, 16.38125], [4.190058, 1.448247, 18.28281], [7.009873, -1.387388, 18.28281], [4.140283, 6.986011, 18.28281], [6.960097, 4.150376, 18.28281], [4.182148, -1.379477, 18.35527], [5.575078, 2.799312, 0.010568], [5.57493, 5.569745, 0.010568], [2.773793, 0.0136, 0.010568], [8.376362, 5.585024, 0.010568], [5.575225, 0.028878, 0.010568], [6.960097, 4.150376, 1.993071], [4.182148, -1.379477, 1.92061], [4.190058, 1.448247, 1.993071], [7.009873, -1.387388, 1.993071], [4.140283, 6.986011, 1.993071], [8.305011, 5.578009, 3.894631], [5.582239, -0.042474, 3.894631], [5.575078, 2.799312, 4.212654], [5.567916, 5.641097, 3.894631], [2.845144, 0.020614, 3.894631], [5.892948, 0.889654, 14.022003], [5.257207, 4.708969, 14.022003], [1.913017, 0.331323, 14.022003], [4.182148, -1.379477, 14.340026], [9.237138, 5.2673, 14.022003], [5.056144, 6.680724, 12.120443], [7.265384, 5.066238, 12.120443], [3.884771, 0.532386, 12.120443], [6.094011, -1.0821, 12.120443], [5.575078, 2.799312, 12.047982], [4.182148, -1.379477, 10.13794], [9.184266, 5.315723, 10.13794], [5.844526, 0.836781, 10.13794], [5.305629, 4.761842, 10.13794], [1.965889, 0.282901, 10.13794], [6.094011, -1.0821, 8.155438], [8.360937, -2.772407, 8.227898], [5.056144, 6.680724, 8.155438], [7.265384, 5.066238, 8.155438], [3.884771, 0.532386, 8.155438], [5.257207, 4.708969, 6.253878], [1.913017, 0.331323, 6.253878], [4.182148, -1.379477, 5.935855], [9.237138, 5.2673, 6.253878], [5.892948, 0.889654, 6.253878]]}, "relaxed_by_dft_angstrom": {"symbols": ["Pt", "Pt", "Pt", "Pt", "Pt", "Pt", "Pt", "Pt", "Pt", "Pt", "Pt", "Pt", "Pt", "Pt", "Pt", "Pt", "Pt", "Pt", "Pt", "Pt", "Pt", "Pt", "Pt", "Pt", "Pt", "Pt", "Pt", "Pt", "Pt", "Pt", "Pt", "Pt", "Pt", "Pt", "Pt", "Pt", "Pt", "Pt", "Pt", "Pt", "Pt", "Pt", "Pt", "Pt", "Pt", "Pt", "Pt", "Pt", "Pt", "Pt", "Pt", "Pt", "Pt", "Pt", "Pt", "Pt", "Pt", "Pt", "Pt", "Pt", "Pt", "Pt", "Pt", "Pt", "Pt", "Pt", "Pt", "Pt", "Pt", "Pt", "Pt", "Pt", "Pt", "Pt", "Pt", "Pt", "Pt", "Pt", "Pt", "Pt", "Pt", "Pt", "Pt", "Pt", "Pt", "Pt", "Pt", "Pt", "Pt", "Pt", "Pt", "Pt", "Pt", "Pt", "Pt", "Pt", "Pt", "Pt", "Pt", "Pt"], "cell": [[8.357578, -2.785859, 0.0], [2.785859, 8.357578, 0.0], [0.0, 0.0, 20.254744]], "positions": [[8.420555, 2.809846, 16.383291], [2.7296, 2.788777, 16.383291], [2.799753, 5.525553, 16.383291], [5.575078, 2.799312, 16.02925], [8.350402, 0.07307, 16.383291], [9.752574, 4.247241, 18.284519], [4.237148, 4.193533, 18.284519], [6.913007, 1.40509, 18.284519], [1.397581, 1.351382, 18.284519], [1.396289, 4.192241, 18.360767], [8.360937, -2.772407, 0.010568], [8.372102, -0.00792, 0.010568], [8.339564, 2.788147, 0.010568], [2.810591, 2.810477, 0.010568], [2.778053, 5.606543, 0.010568], [1.397581, 1.351382, 1.991362], [9.753867, 1.406382, 1.915114], [9.752574, 4.247241, 1.991362], [4.237148, 4.193533, 1.991362], [6.913007, 1.40509, 1.991362], [2.7296, 2.788777, 3.892589], [2.799753, 5.525553, 3.892589], [8.360937, -2.772407, 4.246631], [8.350402, 0.07307, 3.892589], [8.420555, 2.809846, 3.892589], [3.112002, 6.462302, 14.019961], [8.038153, -0.863679, 14.019961], [7.483805, 3.122096, 14.019961], [9.753867, 1.406382, 14.374003], [3.66635, 2.476527, 14.019961], [7.84699, 1.093762, 12.118734], [1.708908, 2.285364, 12.118734], [9.441247, 3.313259, 12.118734], [3.303165, 4.504861, 12.118734], [8.360937, -2.772407, 12.042486], [9.753867, 1.406382, 10.13794], [3.614577, 2.542481, 10.13794], [3.046048, 6.41053, 10.13794], [8.104107, -0.811906, 10.13794], [7.535578, 3.056142, 10.13794], [3.303165, 4.504861, 8.157147], [5.575078, 2.799312, 8.233395], [7.84699, 1.093762, 8.157147], [1.708908, 2.285364, 8.157147], [9.441247, 3.313259, 8.157147], [8.038153, -0.863679, 6.255919], [7.483805, 3.122096, 6.255919], [9.753867, 1.406382, 5.901878], [3.66635, 2.476527, 6.255919], [3.112002, 6.462302, 6.255919], [2.848836, 0.023987, 16.383291], [8.301319, 5.574636, 16.383291], [5.585612, -0.046166, 16.383291], [8.360937, -2.772407, 16.02925], [5.564543, 5.644789, 16.383291], [4.180856, 1.461382, 18.284519], [7.023007, -1.378185, 18.284519], [4.127148, 6.976808, 18.284519], [6.969299, 4.137241, 18.284519], [4.182148, -1.379477, 18.360767], [5.575078, 2.799312, 0.010568], [5.586243, 5.563799, 0.010568], [2.767846, 0.002287, 0.010568], [8.382309, 5.596336, 0.010568], [5.563913, 0.034825, 0.010568], [6.969299, 4.137241, 1.991362], [4.182148, -1.379477, 1.915114], [4.180856, 1.461382, 1.991362], [7.023007, -1.378185, 1.991362], [4.127148, 6.976808, 1.991362], [8.301319, 5.574636, 3.892589], [5.585612, -0.046166, 3.892589], [5.575078, 2.799312, 4.246631], [5.564543, 5.644789, 3.892589], [2.848836, 0.023987, 3.892589], [5.897862, 0.890584, 14.019961], [5.252293, 4.70804, 14.019961], [1.912087, 0.336237, 14.019961], [4.182148, -1.379477, 14.374003], [9.238068, 5.262387, 14.019961], [5.06113, 6.665481, 12.118734], [7.280627, 5.071224, 12.118734], [3.869528, 0.5274, 12.118734], [6.089025, -1.066858, 12.118734], [5.575078, 2.799312, 12.042486], [4.182148, -1.379477, 10.13794], [9.186296, 5.328341, 10.13794], [5.831908, 0.838811, 10.13794], [5.318247, 4.759812, 10.13794], [1.963859, 0.270283, 10.13794], [6.089025, -1.066858, 8.157147], [8.360937, -2.772407, 8.233395], [5.06113, 6.665481, 8.157147], [7.280627, 5.071224, 8.157147], [3.869528, 0.5274, 8.157147], [5.252293, 4.70804, 6.255919], [1.912087, 0.336237, 6.255919], [4.182148, -1.379477, 5.901878], [9.238068, 5.262387, 6.255919], [5.897862, 0.890584, 6.255919]]}}, {"cell": "Σ5(100) twist boundary with one Fe", "site": "in place of one Pt, 0.0 Å from site 4, 12 neighbours at 2.71–2.73 Å and the next at 3.96, +3.6 µB", "energy_from_the_grain_eV": -0.118, "dft_version": "0.2.0", "k_mesh": [4, 4, 2], "energy_eV": -1245623.039272454, "stress_GPa": [[2.7973, -0.0, -0.0], [-0.0, 2.7973, -0.0], [-0.0, -0.0, -0.6586]], "total_site_moment_bohr_magnetons": 7.88, "start_made_by": "relaxation in the learned potential PET-OMat", "start_angstrom": {"symbols": ["Pt", "Pt", "Pt", "Pt", "Pt", "Pt", "Pt", "Pt", "Pt", "Pt", "Fe", "Pt", "Pt", "Pt", "Pt", "Pt", "Pt", "Pt", "Pt", "Pt", "Pt", "Pt", "Pt", "Pt", "Pt", "Pt", "Pt", "Pt", "Pt", "Pt", "Pt", "Pt", "Pt", "Pt", "Pt", "Pt", "Pt", "Pt", "Pt", "Pt", "Pt", "Pt", "Pt", "Pt", "Pt", "Pt", "Pt", "Pt", "Pt", "Pt", "Pt", "Pt", "Pt", "Pt", "Pt", "Pt", "Pt", "Pt", "Pt", "Pt", "Pt", "Pt", "Pt", "Pt", "Pt", "Pt", "Pt", "Pt", "Pt", "Pt", "Pt", "Pt", "Pt", "Pt", "Pt", "Pt", "Pt", "Pt", "Pt", "Pt", "Pt", "Pt", "Pt", "Pt", "Pt", "Pt", "Pt", "Pt", "Pt", "Pt", "Pt", "Pt", "Pt", "Pt", "Pt", "Pt", "Pt", "Pt", "Pt", "Pt"], "cell": [[8.357578, -2.785859, 0.0], [2.785859, 8.357578, 0.0], [0.0, 0.0, 20.254744]], "positions": [[8.414983, 2.794978, 16.400417], [2.736606, 2.810582, 16.400417], [2.801545, 5.553244, 16.412598], [5.575795, 2.80278, 16.039489], [8.350044, 0.052316, 16.412598], [9.774947, 4.26993, 18.327865], [4.238713, 4.214706, 18.300377], [6.912876, 1.390855, 18.300377], [1.376642, 1.335629, 18.327865], [1.397006, 4.19571, 18.384984], [8.361654, -2.768938, 0.015311], [8.384715, -0.059326, 0.015311], [8.333014, 2.78749, 0.015311], [2.818575, 2.81807, 0.015311], [2.766874, 5.664887, 0.015311], [1.376642, 1.335629, 1.9575], [9.754584, 1.409851, 1.900381], [9.774947, 4.26993, 1.9575], [4.238713, 4.214706, 1.984988], [6.912876, 1.390855, 1.984988], [2.736606, 2.810582, 3.884948], [2.801545, 5.553244, 3.872767], [8.361654, -2.768938, 4.243083], [8.350044, 0.052316, 3.872767], [8.414983, 2.794978, 3.884948], [3.106874, 6.461417, 14.031164], [8.044715, -0.855857, 14.031164], [7.485835, 3.130081, 14.031418], [9.754584, 1.409851, 14.396806], [3.665755, 2.47548, 14.031418], [7.848323, 1.097616, 12.126525], [1.710452, 2.288042, 12.128101], [9.441136, 3.317517, 12.128101], [3.303266, 4.507945, 12.126525], [8.361654, -2.768938, 12.051616], [9.754584, 1.409851, 10.142683], [3.614562, 2.546227, 10.142683], [3.044712, 6.414368, 10.142683], [8.106877, -0.808806, 10.142683], [7.537028, 3.059334, 10.142683], [3.303266, 4.507945, 8.15884], [5.575795, 2.80278, 8.234498], [7.848323, 1.097616, 8.15884], [1.710452, 2.288042, 8.157264], [9.441136, 3.317517, 8.157264], [8.044715, -0.855857, 6.254201], [7.485835, 3.130081, 6.253947], [9.754584, 1.409851, 5.888559], [3.665755, 2.47548, 6.253947], [3.106874, 6.461417, 6.254201], [2.825331, 0.028531, 16.412598], [8.326259, 5.577029, 16.412598], [5.567993, -0.036408, 16.400417], [8.361654, -2.768938, 16.042282], [5.583597, 5.641969, 16.400417], [4.163869, 1.465699, 18.300377], [7.042946, -1.396373, 18.327865], [4.108644, 7.001932, 18.327865], [6.98772, 4.139862, 18.300377], [4.182865, -1.376009, 18.384984], [5.575795, 2.80278, 0.015311], [5.591085, 5.560001, 0.015311], [2.713688, -0.00614, 0.015311], [8.437901, 5.611701, 0.015311], [5.560506, 0.045561, 0.015311], [6.98772, 4.139862, 1.984988], [4.182865, -1.376009, 1.900381], [4.163869, 1.465699, 1.984988], [7.042946, -1.396373, 1.9575], [4.108644, 7.001932, 1.9575], [8.326259, 5.577029, 3.872767], [5.567993, -0.036408, 3.884948], [5.575795, 2.80278, 4.245876], [5.583597, 5.641969, 3.884948], [2.825331, 0.028531, 3.872767], [5.903095, 0.89274, 14.031418], [5.248494, 4.712822, 14.031418], [1.917158, 0.333861, 14.031164], [4.182865, -1.376009, 14.396806], [9.234431, 5.271701, 14.031164], [5.061057, 6.668122, 12.128101], [7.280959, 5.075309, 12.126525], [3.87063, 0.530253, 12.126525], [6.090533, -1.062562, 12.128101], [5.575795, 2.80278, 12.050867], [4.182865, -1.376009, 10.142683], [9.187382, 5.333862, 10.142683], [5.832348, 0.841547, 10.142683], [5.319241, 4.764013, 10.142683], [1.964207, 0.271699, 10.142683], [6.090533, -1.062562, 8.157264], [8.361654, -2.768938, 8.233749], [5.061057, 6.668122, 8.157264], [7.280959, 5.075309, 8.15884], [3.87063, 0.530253, 8.15884], [5.248494, 4.712822, 6.253947], [1.917158, 0.333861, 6.254201], [4.182865, -1.376009, 5.888559], [9.234431, 5.271701, 6.254201], [5.903095, 0.89274, 6.253947]]}, "relaxed_by_dft_angstrom": {"symbols": ["Pt", "Pt", "Pt", "Pt", "Pt", "Pt", "Pt", "Pt", "Pt", "Pt", "Fe", "Pt", "Pt", "Pt", "Pt", "Pt", "Pt", "Pt", "Pt", "Pt", "Pt", "Pt", "Pt", "Pt", "Pt", "Pt", "Pt", "Pt", "Pt", "Pt", "Pt", "Pt", "Pt", "Pt", "Pt", "Pt", "Pt", "Pt", "Pt", "Pt", "Pt", "Pt", "Pt", "Pt", "Pt", "Pt", "Pt", "Pt", "Pt", "Pt", "Pt", "Pt", "Pt", "Pt", "Pt", "Pt", "Pt", "Pt", "Pt", "Pt", "Pt", "Pt", "Pt", "Pt", "Pt", "Pt", "Pt", "Pt", "Pt", "Pt", "Pt", "Pt", "Pt", "Pt", "Pt", "Pt", "Pt", "Pt", "Pt", "Pt", "Pt", "Pt", "Pt", "Pt", "Pt", "Pt", "Pt", "Pt", "Pt", "Pt", "Pt", "Pt", "Pt", "Pt", "Pt", "Pt", "Pt", "Pt", "Pt", "Pt"], "cell": [[8.357578, -2.785859, 0.0], [2.785859, 8.357578, 0.0], [0.0, 0.0, 20.254744]], "positions": [[8.397947, 2.791062, 16.395578], [2.753642, 2.814499, 16.395578], [2.795972, 5.552328, 16.408461], [5.575795, 2.80278, 16.031231], [8.355618, 0.053233, 16.408461], [9.770051, 4.270004, 18.318522], [4.230745, 4.208962, 18.29988], [6.920844, 1.396598, 18.29988], [1.381538, 1.335557, 18.318522], [1.397006, 4.19571, 18.383995], [8.361654, -2.768938, 0.015311], [8.397848, -0.056003, 0.015311], [8.329331, 2.803715, 0.015311], [2.822259, 2.801846, 0.015311], [2.753742, 5.661564, 0.015311], [1.381538, 1.335557, 1.966843], [9.754584, 1.409851, 1.901371], [9.770051, 4.270004, 1.966843], [4.230745, 4.208962, 1.985485], [6.920844, 1.396598, 1.985485], [2.753642, 2.814499, 3.889788], [2.795972, 5.552328, 3.876904], [8.361654, -2.768938, 4.248863], [8.355618, 0.053233, 3.876904], [8.397947, 2.791062, 3.889788], [3.102738, 6.458956, 14.028151], [8.048852, -0.853395, 14.028151], [7.4881, 3.130888, 14.023601], [9.754584, 1.409851, 14.394287], [3.663489, 2.474673, 14.023601], [7.849914, 1.098925, 12.123587], [1.7086, 2.286011, 12.12623], [9.442989, 3.31955, 12.12623], [3.301675, 4.506636, 12.123587], [8.361654, -2.768938, 12.049131], [9.754584, 1.409851, 10.142683], [3.613878, 2.546347, 10.142683], [3.044907, 6.413995, 10.142683], [8.106683, -0.808434, 10.142683], [7.537711, 3.059214, 10.142683], [3.301675, 4.506636, 8.161778], [5.575795, 2.80278, 8.237486], [7.849914, 1.098925, 8.161778], [1.7086, 2.286011, 8.159135], [9.442989, 3.31955, 8.159135], [8.048852, -0.853395, 6.257215], [7.4881, 3.130888, 6.261764], [9.754584, 1.409851, 5.891078], [3.663489, 2.474673, 6.261764], [3.102738, 6.458956, 6.257215], [2.826247, 0.022957, 16.408461], [8.325342, 5.582603, 16.408461], [5.564076, -0.019372, 16.395578], [8.361654, -2.768938, 16.036502], [5.587513, 5.624933, 16.395578], [4.169613, 1.45773, 18.29988], [7.043018, -1.391476, 18.318522], [4.108571, 6.997036, 18.318522], [6.981977, 4.14783, 18.29988], [4.182865, -1.376009, 18.383995], [5.575795, 2.80278, 0.015311], [5.57486, 5.556316, 0.015311], [2.717011, -0.019273, 0.015311], [8.434578, 5.624833, 0.015311], [5.576729, 0.049244, 0.015311], [6.981977, 4.14783, 1.985485], [4.182865, -1.376009, 1.901371], [4.169613, 1.45773, 1.985485], [7.043018, -1.391476, 1.966843], [4.108571, 6.997036, 1.966843], [8.325342, 5.582603, 3.876904], [5.564076, -0.019372, 3.889788], [5.575795, 2.80278, 4.254135], [5.587513, 5.624933, 3.889788], [2.826247, 0.022957, 3.876904], [5.903902, 0.890475, 14.023601], [5.247687, 4.715086, 14.023601], [1.919619, 0.329723, 14.028151], [4.182865, -1.376009, 14.394287], [9.23197, 5.275837, 14.028151], [5.059025, 6.669975, 12.12623], [7.27965, 5.0769, 12.123587], [3.871939, 0.528661, 12.123587], [6.092564, -1.064414, 12.12623], [5.575795, 2.80278, 12.047879], [4.182865, -1.376009, 10.142683], [9.187009, 5.333668, 10.142683], [5.832228, 0.840864, 10.142683], [5.319361, 4.764697, 10.142683], [1.96458, 0.271892, 10.142683], [6.092564, -1.064414, 8.159135], [8.361654, -2.768938, 8.236235], [5.059025, 6.669975, 8.159135], [7.27965, 5.0769, 8.161778], [3.871939, 0.528661, 8.161778], [5.247687, 4.715086, 6.261764], [1.919619, 0.329723, 6.257215], [4.182865, -1.376009, 5.891078], [9.23197, 5.275837, 6.257215], [5.903902, 0.890475, 6.261764]]}}, {"cell": "Σ5(100) twist boundary with one Fe", "site": "in place of one Pt, 0.1 Å from site 3, with like sites only 2.73 Å apart, 12 neighbours at 2.67–2.94 Å and the next at 3.90, +3.6 µB", "energy_from_the_grain_eV": -0.008, "dft_version": "0.2.0", "k_mesh": [4, 4, 2], "energy_eV": -1245622.9279716304, "stress_GPa": [[2.8178, 0.0127, -0.117], [0.0127, 2.8046, 0.0109], [-0.117, 0.0109, -0.5427]], "total_site_moment_bohr_magnetons": 7.74, "start_made_by": "relaxation in the learned potential PET-OMat", "start_angstrom": {"symbols": ["Pt", "Pt", "Pt", "Pt", "Pt", "Pt", "Pt", "Pt", "Pt", "Pt", "Pt", "Pt", "Pt", "Pt", "Pt", "Pt", "Pt", "Pt", "Pt", "Pt", "Pt", "Pt", "Pt", "Pt", "Pt", "Pt", "Pt", "Pt", "Pt", "Pt", "Pt", "Pt", "Pt", "Pt", "Pt", "Pt", "Pt", "Pt", "Pt", "Pt", "Pt", "Pt", "Pt", "Pt", "Pt", "Pt", "Pt", "Pt", "Pt", "Pt", "Pt", "Pt", "Pt", "Pt", "Pt", "Pt", "Pt", "Pt", "Pt", "Pt", "Pt", "Pt", "Pt", "Pt", "Pt", "Pt", "Pt", "Pt", "Fe", "Pt", "Pt", "Pt", "Pt", "Pt", "Pt", "Pt", "Pt", "Pt", "Pt", "Pt", "Pt", "Pt", "Pt", "Pt", "Pt", "Pt", "Pt", "Pt", "Pt", "Pt", "Pt", "Pt", "Pt", "Pt", "Pt", "Pt", "Pt", "Pt", "Pt", "Pt"], "cell": [[8.357578, -2.785859, 0.0], [2.785859, 8.357578, 0.0], [0.0, 0.0, 20.254744]], "positions": [[8.410091, 2.811919, 16.400215], [2.715638, 2.80012, 16.387393], [2.793596, 5.540122, 16.390371], [5.56272, 2.797148, 16.036833], [8.340871, 0.081281, 16.393391], [9.743491, 4.257174, 18.305998], [4.224364, 4.193912, 18.29682], [6.904055, 1.394738, 18.310627], [1.378424, 1.357987, 18.308007], [1.391527, 4.205298, 18.374247], [8.322973, -2.74921, 0.046673], [8.337546, -0.027787, 0.051871], [8.330595, 2.794345, 0.031856], [2.779585, 2.808283, 0.028976], [2.766124, 5.622518, 0.026448], [1.31002, 1.34187, 2.004441], [9.746765, 1.409465, 1.92072], [9.740198, 4.304422, 2.006218], [4.224309, 4.194141, 1.99823], [6.911989, 1.36713, 1.985039], [2.689704, 2.786801, 3.891788], [2.788093, 5.537352, 3.888585], [8.33364, -2.74912, 4.214439], [8.304574, 0.040838, 3.858842], [8.416217, 2.794131, 3.878928], [3.124336, 6.467797, 14.026997], [8.048674, -0.860813, 14.026948], [7.491666, 3.127531, 14.027937], [9.755567, 1.414338, 14.38372], [3.674037, 2.480788, 14.027445], [7.858608, 1.097484, 12.123181], [1.72175, 2.288353, 12.123878], [9.453772, 3.316476, 12.12487], [3.315697, 4.508878, 12.12283], [8.371732, -2.76938, 12.047309], [9.769864, 1.409339, 10.141062], [3.631136, 2.544402, 10.140054], [3.060172, 6.415333, 10.140674], [8.118895, -0.808083, 10.140171], [7.551232, 3.059069, 10.137872], [3.324921, 4.505249, 8.161471], [5.590829, 2.798716, 8.227552], [7.866111, 1.098203, 8.15668], [1.729613, 2.28678, 8.156216], [9.459469, 3.318586, 8.155589], [8.066649, -0.849461, 6.251156], [7.499668, 3.128973, 6.24948], [9.774179, 1.422148, 5.912206], [3.680786, 2.481143, 6.241318], [3.126014, 6.466861, 6.255198], [2.836871, 0.026733, 16.401817], [8.295625, 5.57451, 16.39191], [5.571945, -0.038561, 16.392918], [8.360542, -2.767981, 16.041067], [5.558911, 5.644085, 16.39007], [4.161768, 1.464081, 18.299909], [7.01188, -1.376562, 18.288028], [4.127208, 6.97691, 18.302614], [6.954166, 4.130791, 18.296085], [4.183205, -1.376104, 18.380376], [5.560684, 2.788128, 0.026362], [5.590296, 5.564417, 0.024409], [2.754092, 0.008272, 0.038197], [8.38676, 5.615479, 0.044649], [5.576405, 0.012657, 0.051189], [6.958358, 4.140737, 2.001739], [4.208641, -1.370635, 1.923616], [4.163982, 1.47307, 1.999107], [6.976418, -1.385061, 2.003609], [4.119967, 6.970666, 1.990461], [8.316317, 5.596246, 3.878616], [5.575422, -0.04843, 3.863518], [5.577739, 2.792563, 4.235771], [5.562127, 5.655039, 3.888579], [2.827497, 0.029465, 3.873627], [5.907424, 0.891681, 14.026923], [5.264265, 4.71116, 14.022825], [1.924269, 0.340438, 14.026694], [4.186366, -1.37688, 14.382273], [9.245905, 5.267967, 14.028133], [5.074131, 6.670245, 12.120979], [7.293493, 5.073866, 12.119478], [3.882892, 0.531617, 12.121496], [6.100679, -1.063231, 12.122526], [5.587267, 2.801838, 12.045908], [4.197626, -1.374539, 10.135662], [9.20006, 5.332696, 10.137965], [5.847951, 0.84173, 10.137696], [5.334551, 4.76356, 10.137678], [1.979324, 0.274074, 10.138727], [6.105913, -1.060141, 8.149834], [8.374513, -2.76506, 8.232707], [5.076281, 6.672096, 8.155417], [7.297081, 5.075909, 8.152919], [3.888821, 0.531878, 8.148947], [5.269391, 4.71298, 6.253408], [1.920869, 0.335356, 6.249988], [4.197688, -1.370048, 5.888253], [9.254502, 5.271355, 6.249951], [5.919898, 0.892061, 6.241129]]}, "relaxed_by_dft_angstrom": {"symbols": ["Pt", "Pt", "Pt", "Pt", "Pt", "Pt", "Pt", "Pt", "Pt", "Pt", "Pt", "Pt", "Pt", "Pt", "Pt", "Pt", "Pt", "Pt", "Pt", "Pt", "Pt", "Pt", "Pt", "Pt", "Pt", "Pt", "Pt", "Pt", "Pt", "Pt", "Pt", "Pt", "Pt", "Pt", "Pt", "Pt", "Pt", "Pt", "Pt", "Pt", "Pt", "Pt", "Pt", "Pt", "Pt", "Pt", "Pt", "Pt", "Pt", "Pt", "Pt", "Pt", "Pt", "Pt", "Pt", "Pt", "Pt", "Pt", "Pt", "Pt", "Pt", "Pt", "Pt", "Pt", "Pt", "Pt", "Pt", "Pt", "Fe", "Pt", "Pt", "Pt", "Pt", "Pt", "Pt", "Pt", "Pt", "Pt", "Pt", "Pt", "Pt", "Pt", "Pt", "Pt", "Pt", "Pt", "Pt", "Pt", "Pt", "Pt", "Pt", "Pt", "Pt", "Pt", "Pt", "Pt", "Pt", "Pt", "Pt", "Pt"], "cell": [[8.357578, -2.785859, 0.0], [2.785859, 8.357578, 0.0], [0.0, 0.0, 20.254744]], "positions": [[8.408273, 2.814775, 16.395878], [2.712757, 2.799223, 16.384141], [2.789707, 5.543204, 16.384767], [5.563074, 2.797853, 16.03739], [8.337834, 0.082478, 16.392094], [9.743584, 4.255907, 18.304055], [4.223301, 4.192483, 18.290548], [6.912432, 1.394707, 18.312113], [1.372623, 1.364101, 18.308377], [1.399207, 4.211629, 18.367105], [8.31831, -2.749422, 0.047085], [8.337646, -0.026788, 0.04966], [8.335498, 2.793457, 0.031236], [2.782555, 2.806743, 0.026554], [2.7669, 5.62139, 0.024159], [1.298586, 1.34164, 2.012378], [9.753929, 1.399302, 1.922676], [9.744354, 4.298623, 2.012402], [4.224898, 4.190196, 1.997488], [6.923463, 1.365896, 1.981939], [2.700927, 2.782203, 3.89345], [2.79327, 5.532228, 3.889145], [8.337535, -2.758132, 4.228545], [8.311041, 0.042665, 3.866724], [8.415182, 2.790255, 3.87213], [3.122958, 6.470859, 14.02615], [8.049914, -0.857717, 14.02574], [7.488284, 3.123991, 14.026139], [9.751743, 1.416956, 14.377892], [3.671354, 2.482679, 14.025306], [7.856621, 1.097532, 12.122238], [1.71974, 2.286978, 12.123732], [9.45362, 3.316434, 12.126341], [3.316834, 4.508045, 12.12385], [8.369513, -2.770047, 12.048129], [9.772069, 1.408838, 10.143736], [3.631842, 2.540716, 10.139994], [3.060373, 6.415294, 10.142901], [8.117235, -0.808223, 10.141199], [7.550712, 3.058258, 10.138239], [3.326994, 4.503013, 8.166299], [5.592627, 2.797032, 8.226509], [7.869175, 1.102051, 8.159222], [1.728513, 2.284594, 8.158642], [9.462258, 3.321209, 8.158115], [8.075193, -0.848022, 6.256917], [7.507067, 3.126849, 6.247343], [9.784889, 1.424498, 5.922191], [3.684755, 2.479942, 6.245184], [3.120249, 6.4624, 6.255883], [2.831046, 0.026712, 16.402891], [8.294931, 5.57786, 16.391803], [5.569786, -0.034091, 16.397561], [8.359482, -2.763087, 16.041045], [5.557689, 5.644212, 16.38596], [4.163262, 1.468078, 18.29529], [7.006362, -1.381011, 18.287044], [4.127223, 6.976359, 18.297705], [6.949039, 4.1328, 18.290489], [4.180435, -1.371092, 18.378483], [5.565369, 2.789562, 0.024888], [5.586847, 5.56532, 0.019143], [2.749038, 0.014311, 0.035175], [8.381497, 5.612915, 0.043183], [5.58086, 0.013267, 0.048557], [6.959895, 4.151676, 1.997799], [4.197324, -1.364145, 1.919852], [4.17139, 1.473762, 1.99683], [6.966143, -1.389614, 2.021287], [4.119661, 6.968281, 1.9881], [8.315555, 5.600215, 3.882399], [5.564493, -0.039356, 3.860723], [5.587838, 2.793662, 4.231614], [5.562796, 5.647136, 3.889216], [2.823651, 0.025048, 3.87017], [5.904749, 0.888963, 14.02935], [5.265173, 4.712414, 14.020547], [1.92446, 0.341069, 14.027478], [4.185486, -1.375706, 14.381692], [9.240682, 5.270566, 14.027428], [5.07377, 6.673628, 12.121456], [7.289762, 5.072544, 12.117179], [3.884713, 0.531045, 12.122388], [6.09995, -1.065839, 12.123178], [5.587014, 2.799846, 12.046088], [4.197093, -1.373827, 10.135226], [9.197934, 5.331482, 10.138285], [5.848662, 0.839493, 10.136641], [5.332484, 4.762866, 10.138098], [1.978597, 0.274373, 10.139539], [6.107894, -1.062234, 8.149007], [8.375651, -2.767048, 8.234598], [5.074877, 6.673994, 8.154798], [7.292537, 5.074027, 8.154785], [3.891648, 0.530116, 8.147318], [5.271787, 4.711253, 6.255711], [1.922342, 0.334446, 6.249014], [4.192974, -1.366423, 5.893672], [9.248536, 5.275701, 6.254957], [5.92867, 0.890408, 6.238958]]}}, {"cell": "Σ5(100) twist boundary with one Fe", "site": "in place of one Pt, 0.1 Å from site 1, with like sites only 2.56 Å apart, 10 neighbours at 2.47–2.82 Å and the next at 3.56, +3.5 µB", "energy_from_the_grain_eV": 0.272, "dft_version": "0.2.0", "k_mesh": [4, 4, 2], "energy_eV": -1245622.6478401148, "stress_GPa": [[2.7789, -0.0549, 0.0867], [-0.0549, 2.752, -0.0588], [0.0867, -0.0588, -0.5593]], "total_site_moment_bohr_magnetons": 6.47, "start_made_by": "relaxation in the learned potential PET-OMat", "start_angstrom": {"symbols": ["Pt", "Pt", "Pt", "Pt", "Pt", "Pt", "Pt", "Pt", "Pt", "Pt", "Pt", "Pt", "Pt", "Pt", "Pt", "Pt", "Pt", "Pt", "Pt", "Pt", "Pt", "Pt", "Pt", "Pt", "Pt", "Pt", "Pt", "Pt", "Pt", "Pt", "Pt", "Pt", "Pt", "Pt", "Pt", "Pt", "Pt", "Pt", "Pt", "Pt", "Pt", "Pt", "Pt", "Pt", "Pt", "Pt", "Pt", "Pt", "Pt", "Pt", "Pt", "Pt", "Pt", "Pt", "Pt", "Pt", "Pt", "Pt", "Pt", "Pt", "Pt", "Pt", "Pt", "Pt", "Pt", "Pt", "Pt", "Pt", "Pt", "Pt", "Pt", "Pt", "Pt", "Pt", "Pt", "Pt", "Pt", "Pt", "Pt", "Pt", "Pt", "Pt", "Pt", "Pt", "Pt", "Pt", "Pt", "Pt", "Pt", "Pt", "Pt", "Pt", "Pt", "Pt", "Pt", "Pt", "Pt", "Pt", "Fe", "Pt"], "cell": [[8.357578, -2.785859, 0.0], [2.785859, 8.357578, 0.0], [0.0, 0.0, 20.254744]], "positions": [[8.428882, 2.80694, 16.385084], [2.741799, 2.790892, 16.392582], [2.809823, 5.525946, 16.387638], [5.58154, 2.800739, 16.033433], [8.366255, 0.068097, 16.391848], [9.766032, 4.244536, 18.292201], [4.254477, 4.191543, 18.293738], [6.928893, 1.400757, 18.293352], [1.411351, 1.348779, 18.295941], [1.410787, 4.19422, 18.370908], [8.371878, -2.776287, 0.026284], [8.386377, -0.009486, 0.021468], [8.357272, 2.788503, 0.027788], [2.831641, 2.808865, 0.017975], [2.800707, 5.605957, 0.022654], [1.412494, 1.348958, 1.99442], [9.77736, 1.405965, 1.921014], [9.772275, 4.247589, 2.019829], [4.268222, 4.184741, 2.002108], [6.928536, 1.3965, 2.006234], [2.745499, 2.777227, 3.894063], [2.839409, 5.510191, 3.907944], [8.344895, -2.771497, 4.27125], [8.379033, 0.07134, 3.901065], [8.449526, 2.797292, 3.900219], [3.101232, 6.471476, 14.022466], [8.030235, -0.855143, 14.023209], [7.478449, 3.132878, 14.023949], [9.748617, 1.409866, 14.375696], [3.660794, 2.483096, 14.023205], [7.835672, 1.106733, 12.112667], [1.696476, 2.284014, 12.121162], [9.423408, 3.325757, 12.112158], [3.273818, 4.515124, 12.123902], [8.35154, -2.764466, 12.039178], [9.731126, 1.416123, 10.129154], [3.599711, 2.558709, 10.137018], [3.017043, 6.425725, 10.124931], [8.085569, -0.802659, 10.123328], [7.522284, 3.07822, 10.119575], [3.265321, 4.534603, 8.141209], [5.563949, 2.822388, 8.228675], [7.833329, 1.105493, 8.133077], [1.684135, 2.293022, 8.15501], [9.408458, 3.372156, 8.105717], [7.980871, -0.895678, 6.236912], [7.470699, 3.157444, 6.240584], [9.747507, 1.441245, 5.909187], [3.647678, 2.483179, 6.269199], [3.043081, 6.534854, 6.247998], [2.857946, 0.024469, 16.386641], [8.311324, 5.574701, 16.389539], [5.600026, -0.045428, 16.38388], [8.365229, -2.772764, 16.033593], [5.574424, 5.643314, 16.387541], [4.196886, 1.456318, 18.290362], [7.034854, -1.380277, 18.293769], [4.139885, 6.974298, 18.292566], [6.985566, 4.13234, 18.292522], [4.193688, -1.382575, 18.367081], [5.595046, 2.790775, 0.02096], [5.609942, 5.557706, 0.025039], [2.780201, -0.00218, 0.017431], [8.398865, 5.590762, 0.02169], [5.57787, 0.025722, 0.023596], [7.005474, 4.13906, 2.018384], [4.208296, -1.391571, 1.936482], [4.200342, 1.445585, 2.00342], [7.031339, -1.394211, 2.014964], [4.149414, 6.972478, 2.006614], [8.375491, 5.528907, 4.02616], [5.606358, -0.083982, 3.908641], [5.589009, 2.786532, 4.254925], [5.613912, 5.639688, 3.895077], [2.856566, 0.015289, 3.904603], [5.891614, 0.900258, 14.017009], [5.242042, 4.719163, 14.021126], [1.909747, 0.342156, 14.023842], [4.180341, -1.373271, 14.377305], [9.231852, 5.272441, 14.018168], [5.047778, 6.675931, 12.115043], [7.26792, 5.085491, 12.116645], [3.870476, 0.537243, 12.11937], [6.084828, -1.056074, 12.112269], [5.562961, 2.826469, 12.045255], [4.173915, -1.373218, 10.128142], [9.168635, 5.338985, 10.131054], [5.825996, 0.861134, 10.136017], [5.284467, 4.776593, 10.138212], [1.957374, 0.277923, 10.139665], [6.070704, -1.089389, 8.125903], [8.325665, -2.756695, 8.213744], [5.035675, 6.674177, 8.14987], [7.27159, 5.089087, 8.120659], [3.860837, 0.535469, 8.166424], [5.21977, 4.708661, 6.24768], [1.899875, 0.353175, 6.260545], [4.190104, -1.413258, 5.919647], [9.215763, 5.310441, 6.344644], [5.866621, 0.886391, 6.260597]]}, "relaxed_by_dft_angstrom": {"symbols": ["Pt", "Pt", "Pt", "Pt", "Pt", "Pt", "Pt", "Pt", "Pt", "Pt", "Pt", "Pt", "Pt", "Pt", "Pt", "Pt", "Pt", "Pt", "Pt", "Pt", "Pt", "Pt", "Pt", "Pt", "Pt", "Pt", "Pt", "Pt", "Pt", "Pt", "Pt", "Pt", "Pt", "Pt", "Pt", "Pt", "Pt", "Pt", "Pt", "Pt", "Pt", "Pt", "Pt", "Pt", "Pt", "Pt", "Pt", "Pt", "Pt", "Pt", "Pt", "Pt", "Pt", "Pt", "Pt", "Pt", "Pt", "Pt", "Pt", "Pt", "Pt", "Pt", "Pt", "Pt", "Pt", "Pt", "Pt", "Pt", "Pt", "Pt", "Pt", "Pt", "Pt", "Pt", "Pt", "Pt", "Pt", "Pt", "Pt", "Pt", "Pt", "Pt", "Pt", "Pt", "Pt", "Pt", "Pt", "Pt", "Pt", "Pt", "Pt", "Pt", "Pt", "Pt", "Pt", "Pt", "Pt", "Pt", "Fe", "Pt"], "cell": [[8.357578, -2.785859, 0.0], [2.785859, 8.357578, 0.0], [0.0, 0.0, 20.254744]], "positions": [[8.4244, 2.809257, 16.387983], [2.736965, 2.791042, 16.389176], [2.80552, 5.527676, 16.389446], [5.581489, 2.803685, 16.033921], [8.359646, 0.069688, 16.390858], [9.763417, 4.245558, 18.291824], [4.250719, 4.191141, 18.291358], [6.928272, 1.402899, 18.294538], [1.404076, 1.354729, 18.293253], [1.411364, 4.197256, 18.369149], [8.368451, -2.773709, 0.023381], [8.384395, -0.006245, 0.01977], [8.355484, 2.790869, 0.025494], [2.828808, 2.811458, 0.016527], [2.799314, 5.606633, 0.021326], [1.406842, 1.354694, 1.996068], [9.773433, 1.404917, 1.922945], [9.770125, 4.243566, 2.014566], [4.257949, 4.185745, 2.005047], [6.925809, 1.399674, 2.005594], [2.733963, 2.784425, 3.904042], [2.831003, 5.521533, 3.904989], [8.326196, -2.767591, 4.261387], [8.367149, 0.070273, 3.905845], [8.432708, 2.797776, 3.897203], [3.099744, 6.470394, 14.026212], [8.039058, -0.855438, 14.021425], [7.483908, 3.131461, 14.023649], [9.751382, 1.409246, 14.373381], [3.664345, 2.482841, 14.025119], [7.837656, 1.108854, 12.112312], [1.699616, 2.282802, 12.124817], [9.427287, 3.328386, 12.112345], [3.274962, 4.51474, 12.129133], [8.357087, -2.764941, 12.038952], [9.736335, 1.414616, 10.134327], [3.60462, 2.557926, 10.144195], [3.020373, 6.425184, 10.129131], [8.088833, -0.803983, 10.125643], [7.530426, 3.082275, 10.113847], [3.271645, 4.527595, 8.144093], [5.567085, 2.819233, 8.235373], [7.834102, 1.104459, 8.139416], [1.690075, 2.290789, 8.162436], [9.422729, 3.370942, 8.093163], [7.99607, -0.888195, 6.246348], [7.465326, 3.134672, 6.245444], [9.758577, 1.451809, 5.910142], [3.651655, 2.483525, 6.271776], [3.070297, 6.529177, 6.250765], [2.8499, 0.023256, 16.390708], [8.308538, 5.575651, 16.390359], [5.594043, -0.040839, 16.386076], [8.362435, -2.770825, 16.035723], [5.572151, 5.642228, 16.387662], [4.194313, 1.457569, 18.287963], [7.028329, -1.380072, 18.293058], [4.138523, 6.977403, 18.293218], [6.979847, 4.136061, 18.293654], [4.191338, -1.379475, 18.367926], [5.588738, 2.790226, 0.019654], [5.605584, 5.559942, 0.020876], [2.776538, 0.006307, 0.01334], [8.394269, 5.591481, 0.023802], [5.576526, 0.028297, 0.023972], [6.992503, 4.140126, 2.011021], [4.196825, -1.382282, 1.929639], [4.193779, 1.450769, 2.008819], [7.027907, -1.39052, 2.01056], [4.149092, 6.974783, 2.001643], [8.373095, 5.536808, 3.996236], [5.592051, -0.080402, 3.905174], [5.581247, 2.778409, 4.25297], [5.60996, 5.632196, 3.892932], [2.842444, 0.011182, 3.904386], [5.89623, 0.896787, 14.016314], [5.24749, 4.718223, 14.021792], [1.915039, 0.336637, 14.024341], [4.186178, -1.374526, 14.379753], [9.234928, 5.275755, 14.02122], [5.051288, 6.675603, 12.120205], [7.270626, 5.084654, 12.118352], [3.87965, 0.533196, 12.12568], [6.091892, -1.063593, 12.113785], [5.568176, 2.830857, 12.04744], [4.183738, -1.378306, 10.128993], [9.17132, 5.33467, 10.126968], [5.833683, 0.860209, 10.144544], [5.286057, 4.777451, 10.143862], [1.970727, 0.27719, 10.149286], [6.074941, -1.100714, 8.11877], [8.332566, -2.758002, 8.21705], [5.037828, 6.675178, 8.157189], [7.273613, 5.086991, 8.108466], [3.870908, 0.535074, 8.17488], [5.233218, 4.700317, 6.250259], [1.904056, 0.355868, 6.265228], [4.179881, -1.419882, 5.923477], [9.235191, 5.302085, 6.302236], [5.860582, 0.871385, 6.263928]]}}], "run_times": ["r²SCAN equation of state in the DFT code (1 atoms): 10 s on 16 vCPUs (Intel Xeon).", "vibrations with the learned potential PET-OMat (108 atoms): 93 s on 16 vCPUs (AMD EPYC).", "search for sites, and vibrations, with the learned potential PET-OMat, 4 runs (88 to 108 atoms): 136 to 200 s each on 16 vCPUs (AMD EPYC).", "r²SCAN relaxation, 4 runs (88 to 108 atoms): 51 to 147 s each on 16 vCPUs (AMD EPYC).", "r²SCAN relaxation, 11 runs (88 to 108 atoms): 82 to 1,383 s each on 60 vCPUs (AMD EPYC).", "search for the boundary's structure with the learned potential PET-OMat, 3 runs (88 to 100 atoms): 73 to 100 s each on 16 vCPUs (AMD EPYC)."]}